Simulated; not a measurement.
{"material": "Ba in Al at 450 K", "family": "solutes at the grain boundaries of a chip's metals", "design": {"metal": "Al", "solute": "Ba", "kelvin": 450}, "subject": "A solute's segregation to high-angle grain boundaries of a metal", "method": "The DFT code: r²SCAN with PAW at 420 eV and Gaussian smearing of 0.2 eV, extrapolated to none, with spin where the host is Ni, and a starting spin on solutes that may keep one. One solute lies in a cube of 108 atoms, or at one of three high-angle boundaries in a periodic bicrystal of 88 to 100. The learned potential PET-OMat (or PET-MAD, for O and F in Ni) picks up to four sites at each, and DFT relaxes them. The boundaries' widths, the harmonic vibrations and the thermal expansion come from such a potential. White and Coghlan's isotherm combines the sites. Each energy is corrected, from DFT's stress, for the strain that the cell would release if the grain could swell or the boundary widen. The boundary's stiffness is the potential's.", "check_against_measurements": {"summary": "Fourteen pairs, eleven in Cu or Ni and one each in Al, Pt and Nb, were compared with tracer diffusion, Auger spectra, microanalysis and boundary energies (among them Divinski and co-workers' on Ag, Bi, Ge and Ni in Cu), whose methods can differ by 0.3 eV, and by 0.9 for Fe in Cu. The change between two solutes, which was tested only in Cu and Ni, was 0.28 eV off, against 0.46 for predicting no change (in Cu alone, 0.27 against 0.34), with 17 of 18 large changes in the right direction, and our values were on average 0.2 eV too strong, and up to 0.5, or 0.7 for Co in Nb, a metal that isn't offered because one of our boundaries in it is unsound. The measured values were about 0.6 of ours, so the error grows with the strength, and none stronger than −1.1 eV was checked outside Fe. In Fe, which isn't offered, ten pairs did worse than predicting no change (0.55 against 0.35). Six more pairs, whose measurements are probably only bounds, came out 0.2 to 0.7 eV stronger than those, and nothing checks a solute in Ag, the deepest site or the added volume. The clean boundaries' energies, which the reports print, failed a check against hot metals (0.92 J/m² in Cu, against 0.63).", "properties": {"free energy of segregation to the boundaries": {"bar": "missed, with an error in a change of 0.28 eV on the fourteen pairs that we picked after seeing the measurements and before calculating, which is just at the bar and beats the 0.46 of predicting no change, and of 0.47 eV, with 12 of 18 large changes in the right direction, under the rules as first written, where predicting no change gives 0.39", "least_change_taken_as_resolved": "0.55 eV"}}, "failed": {"a clean boundary's energy": "an error in a change of 0.60 in the logarithm, against a bar of 0.30 and 0.50 for predicting no change"}}, "limits": "Three ordered boundaries stand for a polycrystal's. The sites fill independently, so solutes neither attract nor repel one another, beyond their own images 7 to 10 Å away. Whether the solute would dissolve or precipitate isn't tested. A site is set aside if the boundary rebuilds around it and stays so without the solute. In the small cell one grain can slide about 1 Å towards a solute. Such sites are kept, and their number is rough. A solute with no preference comes out near −0.05 eV, since the sites that are counted can make several monolayers. A solute with spin starts from one state in each cell, and no lower one is sought. In test cells of non-magnetic metals, of which only Cu's had a grain boundary, other starts lowered none by more than 0.13 eV, except Co in Au (0.7 eV).", "values": [{"property": "volume that one dissolved atom adds", "value": 32.798, "unit": "Å³"}, {"property": "free energy of segregation to the boundaries", "value": -2.464, "unit": "eV"}, {"property": "segregation energy at the deepest site that was calculated", "value": -3.551, "unit": "eV"}], "free_energy_of_segregation_eV_by_kelvin": {"400": -2.496, "500": -2.431, "600": -2.362, "700": -2.289, "800": -2.215, "900": -2.14}, "report": "Al is fcc here, with a = 3.993 Å and a bulk modulus of 92 GPa.\nIn the grain, Ba (in place of one Al, 12 neighbours at 3.03 Å and the next at 3.94) changes the volume by +32.80 Å³, or +206% of one Al atom's. The learned potential PET-OMat relaxed that cell, and r²SCAN relaxed it further.\nThe energy to move one Ba from the grain to each site, without vibrations, so that a negative one attracts it. The learned potential PET-OMat picked and first relaxed these sites, and r²SCAN in the DFT code relaxed them further wherever its forces asked for that. A site's number names a place in that clean boundary, and is the same for every solute in this metal. Its count can take in other sites that are nearly alike.\n  Σ5(210) tilt, clean 0.66 J/m² at 0 K:\n    -3.55 eV, counted as 5.6 sites/nm² (in place of one Al, 1.3 Å from site 1, with like sites only 2.54 Å apart, 20 neighbours at 3.12–4.21 Å and the next at 4.74)\n    Sites set aside, since the metal stayed rebuilt in the potential once the solute was gone: 1.\n  Σ9(221) tilt, clean 0.61 J/m² at 0 K:\n    -3.09 eV, counted as 4.2 sites/nm² (in place of one Al, with the grains slid, 16 neighbours at 3.26–3.92 Å and the next at 4.25)\n    -2.76 eV, counted as 4.2 sites/nm² (in place of one Al, with the grains slid, 14 neighbours at 3.16–3.47 Å and the next at 4.06)\n    -2.47 eV, counted as 4.2 sites/nm² (in place of one Al, 0.6 Å from site 5, with like sites only 2.82 Å apart, 14 neighbours at 3.06–3.51 Å and the next at 4.01)\n    Sites set aside, since the metal stayed rebuilt in the potential once the solute was gone: 2.\n  Σ5(100) twist, clean 0.49 J/m² at 0 K:\n    -1.77 eV, counted as 5.0 sites/nm² (in place of one Al, with the grains slid, 12 neighbours at 3.07–3.40 Å and the next at 3.66)\n    -1.76 eV, counted as 5.0 sites/nm² (in place of one Al, 0.0 Å from site 2, 12 neighbours at 3.12–3.27 Å and the next at 3.75)\n    -1.59 eV, counted as 20.1 sites/nm² (in place of one Al, 0.9 Å from site 3, with like sites only 2.79 Å apart, 18 neighbours at 3.13–3.92 Å and the next at 4.10)\n    Sites set aside, since the metal stayed rebuilt in the potential once the solute was gone: 2.\nTo the three boundaries together, at 450 K and a quarter of a monolayer, the free energy of segregation is -2.46 eV. It would be -2.76 without the vibrations and thermal expansion, which are the learned potential's, on the structures that it relaxed.\nThe isotherm gives every solute a lone atom's energy, even on neighbouring sites. If only every second one could fill where like sites are marked as close, and no site but those listed, the free energy would be -2.34 eV.", "cells": [{"cell": "clean grain", "dft_version": "0.2.0", "k_mesh": [8, 8, 8], "energy_eV": -58364.29508489518, "stress_GPa": [[-0.036, 0.0, -0.0], [0.0, -0.036, 0.0], [-0.0, 0.0, -0.036]], "total_site_moment_bohr_magnetons": 0.0, "start_made_by": "the ideal lattice", "start_angstrom": {"symbols": ["Al", "Al", "Al", "Al", "Al", "Al", "Al", "Al", "Al", "Al", "Al", "Al", "Al", "Al", "Al", "Al", "Al", "Al", "Al", "Al", "Al", "Al", "Al", "Al", "Al", "Al", "Al", "Al", "Al", "Al", "Al", "Al", "Al", "Al", "Al", "Al", "Al", "Al", "Al", "Al", "Al", "Al", "Al", "Al", "Al", "Al", "Al", "Al", "Al", "Al", "Al", "Al", "Al", "Al", "Al", "Al", "Al", "Al", "Al", "Al", "Al", "Al", "Al", "Al", "Al", "Al", "Al", "Al", "Al", "Al", "Al", "Al", "Al", "Al", "Al", "Al", "Al", "Al", "Al", "Al", "Al", "Al", "Al", "Al", "Al", "Al", "Al", "Al", "Al", "Al", "Al", "Al", "Al", "Al", "Al", "Al", "Al", "Al", "Al", "Al", "Al", "Al", "Al", "Al", "Al", "Al", "Al", "Al"], "cell": [[11.9796, 0.0, 0.0], [0.0, 11.9796, 0.0], [0.0, 0.0, 11.9796]], "positions": [[0.0, 0.0, 0.0], [0.0, 1.9966, 1.9966], [1.9966, 0.0, 1.9966], [1.9966, 1.9966, 0.0], [0.0, 0.0, 3.9932], [0.0, 1.9966, 5.9898], [1.9966, 0.0, 5.9898], [1.9966, 1.9966, 3.9932], [0.0, 0.0, 7.9864], [0.0, 1.9966, 9.983], [1.9966, 0.0, 9.983], [1.9966, 1.9966, 7.9864], [0.0, 3.9932, 0.0], [0.0, 5.9898, 1.9966], [1.9966, 3.9932, 1.9966], [1.9966, 5.9898, 0.0], [0.0, 3.9932, 3.9932], [0.0, 5.9898, 5.9898], [1.9966, 3.9932, 5.9898], [1.9966, 5.9898, 3.9932], [0.0, 3.9932, 7.9864], [0.0, 5.9898, 9.983], [1.9966, 3.9932, 9.983], [1.9966, 5.9898, 7.9864], [0.0, 7.9864, 0.0], [0.0, 9.983, 1.9966], [1.9966, 7.9864, 1.9966], [1.9966, 9.983, 0.0], [0.0, 7.9864, 3.9932], [0.0, 9.983, 5.9898], [1.9966, 7.9864, 5.9898], [1.9966, 9.983, 3.9932], [0.0, 7.9864, 7.9864], [0.0, 9.983, 9.983], [1.9966, 7.9864, 9.983], [1.9966, 9.983, 7.9864], [3.9932, 0.0, 0.0], [3.9932, 1.9966, 1.9966], [5.9898, 0.0, 1.9966], [5.9898, 1.9966, 0.0], [3.9932, 0.0, 3.9932], [3.9932, 1.9966, 5.9898], [5.9898, 0.0, 5.9898], [5.9898, 1.9966, 3.9932], [3.9932, 0.0, 7.9864], [3.9932, 1.9966, 9.983], [5.9898, 0.0, 9.983], [5.9898, 1.9966, 7.9864], [3.9932, 3.9932, 0.0], [3.9932, 5.9898, 1.9966], [5.9898, 3.9932, 1.9966], [5.9898, 5.9898, 0.0], [3.9932, 3.9932, 3.9932], [3.9932, 5.9898, 5.9898], [5.9898, 3.9932, 5.9898], [5.9898, 5.9898, 3.9932], [3.9932, 3.9932, 7.9864], [3.9932, 5.9898, 9.983], [5.9898, 3.9932, 9.983], [5.9898, 5.9898, 7.9864], [3.9932, 7.9864, 0.0], [3.9932, 9.983, 1.9966], [5.9898, 7.9864, 1.9966], [5.9898, 9.983, 0.0], [3.9932, 7.9864, 3.9932], [3.9932, 9.983, 5.9898], [5.9898, 7.9864, 5.9898], [5.9898, 9.983, 3.9932], [3.9932, 7.9864, 7.9864], [3.9932, 9.983, 9.983], [5.9898, 7.9864, 9.983], [5.9898, 9.983, 7.9864], [7.9864, 0.0, 0.0], [7.9864, 1.9966, 1.9966], [9.983, 0.0, 1.9966], [9.983, 1.9966, 0.0], [7.9864, 0.0, 3.9932], [7.9864, 1.9966, 5.9898], [9.983, 0.0, 5.9898], [9.983, 1.9966, 3.9932], [7.9864, 0.0, 7.9864], [7.9864, 1.9966, 9.983], [9.983, 0.0, 9.983], [9.983, 1.9966, 7.9864], [7.9864, 3.9932, 0.0], [7.9864, 5.9898, 1.9966], [9.983, 3.9932, 1.9966], [9.983, 5.9898, 0.0], [7.9864, 3.9932, 3.9932], [7.9864, 5.9898, 5.9898], [9.983, 3.9932, 5.9898], [9.983, 5.9898, 3.9932], [7.9864, 3.9932, 7.9864], [7.9864, 5.9898, 9.983], [9.983, 3.9932, 9.983], [9.983, 5.9898, 7.9864], [7.9864, 7.9864, 0.0], [7.9864, 9.983, 1.9966], [9.983, 7.9864, 1.9966], [9.983, 9.983, 0.0], [7.9864, 7.9864, 3.9932], [7.9864, 9.983, 5.9898], [9.983, 7.9864, 5.9898], [9.983, 9.983, 3.9932], [7.9864, 7.9864, 7.9864], [7.9864, 9.983, 9.983], [9.983, 7.9864, 9.983], [9.983, 9.983, 7.9864]]}, "relaxed_by_dft_angstrom": {"symbols": ["Al", "Al", "Al", "Al", "Al", "Al", "Al", "Al", "Al", "Al", "Al", "Al", "Al", "Al", "Al", "Al", "Al", "Al", "Al", "Al", "Al", "Al", "Al", "Al", "Al", "Al", "Al", "Al", "Al", "Al", "Al", "Al", "Al", "Al", "Al", "Al", "Al", "Al", "Al", "Al", "Al", "Al", "Al", "Al", "Al", "Al", "Al", "Al", "Al", "Al", "Al", "Al", "Al", "Al", "Al", "Al", "Al", "Al", "Al", "Al", "Al", "Al", "Al", "Al", "Al", "Al", "Al", "Al", "Al", "Al", "Al", "Al", "Al", "Al", "Al", "Al", "Al", "Al", "Al", "Al", "Al", "Al", "Al", "Al", "Al", "Al", "Al", "Al", "Al", "Al", "Al", "Al", "Al", "Al", "Al", "Al", "Al", "Al", "Al", "Al", "Al", "Al", "Al", "Al", "Al", "Al", "Al", "Al"], "cell": [[11.9796, 0.0, 0.0], [0.0, 11.9796, 0.0], [0.0, 0.0, 11.9796]], "positions": [[0.0, 0.0, -0.0], [0.0, 1.9966, 1.9966], [1.9966, 0.0, 1.9966], [1.9966, 1.9966, -0.0], [0.0, 0.0, 3.9932], [0.0, 1.9966, 5.9898], [1.9966, 0.0, 5.9898], [1.9966, 1.9966, 3.9932], [0.0, 0.0, 7.9864], [0.0, 1.9966, 9.983], [1.9966, 0.0, 9.983], [1.9966, 1.9966, 7.9864], [0.0, 3.9932, -0.0], [0.0, 5.9898, 1.9966], [1.9966, 3.9932, 1.9966], [1.9966, 5.9898, -0.0], [0.0, 3.9932, 3.9932], [0.0, 5.9898, 5.9898], [1.9966, 3.9932, 5.9898], [1.9966, 5.9898, 3.9932], [0.0, 3.9932, 7.9864], [0.0, 5.9898, 9.983], [1.9966, 3.9932, 9.983], [1.9966, 5.9898, 7.9864], [0.0, 7.9864, -0.0], [0.0, 9.983, 1.9966], [1.9966, 7.9864, 1.9966], [1.9966, 9.983, -0.0], [0.0, 7.9864, 3.9932], [0.0, 9.983, 5.9898], [1.9966, 7.9864, 5.9898], [1.9966, 9.983, 3.9932], [0.0, 7.9864, 7.9864], [0.0, 9.983, 9.983], [1.9966, 7.9864, 9.983], [1.9966, 9.983, 7.9864], [3.9932, 0.0, -0.0], [3.9932, 1.9966, 1.9966], [5.9898, 0.0, 1.9966], [5.9898, 1.9966, -0.0], [3.9932, 0.0, 3.9932], [3.9932, 1.9966, 5.9898], [5.9898, 0.0, 5.9898], [5.9898, 1.9966, 3.9932], [3.9932, 0.0, 7.9864], [3.9932, 1.9966, 9.983], [5.9898, 0.0, 9.983], [5.9898, 1.9966, 7.9864], [3.9932, 3.9932, -0.0], [3.9932, 5.9898, 1.9966], [5.9898, 3.9932, 1.9966], [5.9898, 5.9898, -0.0], [3.9932, 3.9932, 3.9932], [3.9932, 5.9898, 5.9898], [5.9898, 3.9932, 5.9898], [5.9898, 5.9898, 3.9932], [3.9932, 3.9932, 7.9864], [3.9932, 5.9898, 9.983], [5.9898, 3.9932, 9.983], [5.9898, 5.9898, 7.9864], [3.9932, 7.9864, -0.0], [3.9932, 9.983, 1.9966], [5.9898, 7.9864, 1.9966], [5.9898, 9.983, -0.0], [3.9932, 7.9864, 3.9932], [3.9932, 9.983, 5.9898], [5.9898, 7.9864, 5.9898], [5.9898, 9.983, 3.9932], [3.9932, 7.9864, 7.9864], [3.9932, 9.983, 9.983], [5.9898, 7.9864, 9.983], [5.9898, 9.983, 7.9864], [7.9864, 0.0, -0.0], [7.9864, 1.9966, 1.9966], [9.983, 0.0, 1.9966], [9.983, 1.9966, -0.0], [7.9864, 0.0, 3.9932], [7.9864, 1.9966, 5.9898], [9.983, 0.0, 5.9898], [9.983, 1.9966, 3.9932], [7.9864, 0.0, 7.9864], [7.9864, 1.9966, 9.983], [9.983, 0.0, 9.983], [9.983, 1.9966, 7.9864], [7.9864, 3.9932, -0.0], [7.9864, 5.9898, 1.9966], [9.983, 3.9932, 1.9966], [9.983, 5.9898, -0.0], [7.9864, 3.9932, 3.9932], [7.9864, 5.9898, 5.9898], [9.983, 3.9932, 5.9898], [9.983, 5.9898, 3.9932], [7.9864, 3.9932, 7.9864], [7.9864, 5.9898, 9.983], [9.983, 3.9932, 9.983], [9.983, 5.9898, 7.9864], [7.9864, 7.9864, -0.0], [7.9864, 9.983, 1.9966], [9.983, 7.9864, 1.9966], [9.983, 9.983, -0.0], [7.9864, 7.9864, 3.9932], [7.9864, 9.983, 5.9898], [9.983, 7.9864, 5.9898], [9.983, 9.983, 3.9932], [7.9864, 7.9864, 7.9864], [7.9864, 9.983, 9.983], [9.983, 7.9864, 9.983], [9.983, 9.983, 7.9864]]}}, {"cell": "grain with one Ba", "site": "in place of one Al, 12 neighbours at 3.03 Å and the next at 3.94", "energy_from_the_grain_eV": 0.0, "k_mesh": [8, 8, 8], "energy_eV": -63785.29106743394, "stress_GPa": [[-1.7873, 0.0, -0.0], [0.0, -1.7873, -0.0], [-0.0, -0.0, -1.7873]], "total_site_moment_bohr_magnetons": 0.0, "start_made_by": "relaxation in the learned potential PET-OMat", "start_angstrom": {"symbols": ["Ba", "Al", "Al", "Al", "Al", "Al", "Al", "Al", "Al", "Al", "Al", "Al", "Al", "Al", "Al", "Al", "Al", "Al", "Al", "Al", "Al", "Al", "Al", "Al", "Al", "Al", "Al", "Al", "Al", "Al", "Al", "Al", "Al", "Al", "Al", "Al", "Al", "Al", "Al", "Al", "Al", "Al", "Al", "Al", "Al", "Al", "Al", "Al", "Al", "Al", "Al", "Al", "Al", "Al", "Al", "Al", "Al", "Al", "Al", "Al", "Al", "Al", "Al", "Al", "Al", "Al", "Al", "Al", "Al", "Al", "Al", "Al", "Al", "Al", "Al", "Al", "Al", "Al", "Al", "Al", "Al", "Al", "Al", "Al", "Al", "Al", "Al", "Al", "Al", "Al", "Al", "Al", "Al", "Al", "Al", "Al", "Al", "Al", "Al", "Al", "Al", "Al", "Al", "Al", "Al", "Al", "Al", "Al"], "cell": [[11.9796, 0.0, 0.0], [0.0, 11.9796, 0.0], [0.0, 0.0, 11.9796]], "positions": [[0.001142, 0.002503, 0.005775], [0.001142, 2.169388, 2.17266], [2.168026, 0.002503, 2.17266], [2.168026, 2.169388, 0.005775], [0.001142, 0.002503, 3.939574], [0.001142, 1.982836, 5.995575], [1.981475, 0.002503, 5.995575], [2.034582, 2.035944, 4.048863], [0.001142, 0.002503, 8.051576], [0.001142, 2.169388, 9.818491], [2.168026, 0.002503, 9.818491], [2.034582, 2.035944, 7.942287], [0.001142, 3.936302, 0.005775], [0.001142, 5.992303, 1.986108], [2.034582, 4.045591, 2.039215], [1.981475, 5.992303, 0.005775], [0.001142, 4.045767, 4.049039], [0.001142, 5.992303, 5.995575], [2.001926, 4.006187, 5.995575], [2.001926, 5.992303, 4.009458], [0.001142, 4.045767, 7.942112], [0.001142, 5.992303, 10.005042], [2.034582, 4.045591, 9.951935], [2.001926, 5.992303, 7.981692], [0.001142, 8.048304, 0.005775], [0.001142, 9.815219, 2.17266], [2.034582, 7.939015, 2.039215], [2.168026, 9.815219, 0.005775], [0.001142, 7.93884, 4.049039], [0.001142, 10.00177, 5.995575], [2.001926, 7.97842, 5.995575], [2.034582, 9.948663, 4.048863], [0.001142, 7.93884, 7.942112], [0.001142, 9.815219, 9.818491], [2.034582, 7.939015, 9.951935], [2.034582, 9.948663, 7.942287], [3.934941, 0.002503, 0.005775], [4.044229, 2.035944, 2.039215], [5.990942, 0.002503, 1.986108], [5.990942, 1.982836, 0.005775], [4.044405, 0.002503, 4.049039], [4.004825, 2.003288, 5.995575], [5.990942, 0.002503, 5.995575], [5.990942, 2.003288, 4.009458], [4.044405, 0.002503, 7.942112], [4.044229, 2.035944, 9.951935], [5.990942, 0.002503, 10.005042], [5.990942, 2.003288, 7.981692], [4.044405, 4.045767, 0.005775], [4.004825, 5.992303, 2.00656], [5.990942, 4.006187, 2.00656], [5.990942, 5.992303, 0.005775], [4.011336, 4.012698, 4.01597], [3.992476, 5.992303, 5.995575], [5.990942, 3.993837, 5.995575], [5.990942, 5.992303, 3.997109], [4.011336, 4.012698, 7.975181], [4.004825, 5.992303, 9.984591], [5.990942, 4.006187, 9.984591], [5.990942, 5.992303, 7.994041], [4.044405, 7.93884, 0.005775], [4.044229, 9.948663, 2.039215], [5.990942, 7.97842, 2.00656], [5.990942, 10.00177, 0.005775], [4.011336, 7.971909, 4.01597], [4.004825, 9.981319, 5.995575], [5.990942, 7.990769, 5.995575], [5.990942, 9.981319, 4.009458], [4.011336, 7.971909, 7.975181], [4.044229, 9.948663, 9.951935], [5.990942, 7.97842, 9.984591], [5.990942, 9.981319, 7.981692], [8.046942, 0.002503, 0.005775], [7.937654, 2.035944, 2.039215], [9.813857, 0.002503, 2.17266], [9.813857, 2.169388, 0.005775], [7.937478, 0.002503, 4.049039], [7.977058, 2.003288, 5.995575], [10.000408, 0.002503, 5.995575], [9.947301, 2.035944, 4.048863], [7.937478, 0.002503, 7.942112], [7.937654, 2.035944, 9.951935], [9.813857, 0.002503, 9.818491], [9.947301, 2.035944, 7.942287], [7.937478, 4.045767, 0.005775], [7.977058, 5.992303, 2.00656], [9.947301, 4.045591, 2.039215], [10.000408, 5.992303, 0.005775], [7.970547, 4.012698, 4.01597], [7.989407, 5.992303, 5.995575], [9.979957, 4.006187, 5.995575], [9.979957, 5.992303, 4.009458], [7.970547, 4.012698, 7.975181], [7.977058, 5.992303, 9.984591], [9.947301, 4.045591, 9.951935], [9.979957, 5.992303, 7.981692], [7.937478, 7.93884, 0.005775], [7.937654, 9.948663, 2.039215], [9.947301, 7.939015, 2.039215], [9.813857, 9.815219, 0.005775], [7.970547, 7.971909, 4.01597], [7.977058, 9.981319, 5.995575], [9.979957, 7.97842, 5.995575], [9.947301, 9.948663, 4.048863], [7.970547, 7.971909, 7.975181], [7.937654, 9.948663, 9.951935], [9.947301, 7.939015, 9.951935], [9.947301, 9.948663, 7.942287]]}, "relaxed_by_dft_angstrom": {"symbols": ["Ba", "Al", "Al", "Al", "Al", "Al", "Al", "Al", "Al", "Al", "Al", "Al", "Al", "Al", "Al", "Al", "Al", "Al", "Al", "Al", "Al", "Al", "Al", "Al", "Al", "Al", "Al", "Al", "Al", "Al", "Al", "Al", "Al", "Al", "Al", "Al", "Al", "Al", "Al", "Al", "Al", "Al", "Al", "Al", "Al", "Al", "Al", "Al", "Al", "Al", "Al", "Al", "Al", "Al", "Al", "Al", "Al", "Al", "Al", "Al", "Al", "Al", "Al", "Al", "Al", "Al", "Al", "Al", "Al", "Al", "Al", "Al", "Al", "Al", "Al", "Al", "Al", "Al", "Al", "Al", "Al", "Al", "Al", "Al", "Al", "Al", "Al", "Al", "Al", "Al", "Al", "Al", "Al", "Al", "Al", "Al", "Al", "Al", "Al", "Al", "Al", "Al", "Al", "Al", "Al", "Al", "Al", "Al"], "cell": [[11.9796, 0.0, 0.0], [0.0, 11.9796, 0.0], [0.0, 0.0, 11.9796]], "positions": [[0.001142, 0.002503, 0.005775], [0.001142, 2.145424, 2.148696], [2.144063, 0.002503, 2.148696], [2.144063, 2.145424, 0.005775], [0.001142, 0.002503, 3.949482], [0.001142, 1.990384, 5.995575], [1.989022, 0.002503, 5.995575], [2.025738, 2.0271, 4.039416], [0.001142, 0.002503, 8.041668], [0.001142, 2.145424, 9.842454], [2.144063, 0.002503, 9.842454], [2.025738, 2.0271, 7.951734], [0.001142, 3.946211, 0.005775], [0.001142, 5.992303, 1.993656], [2.025738, 4.036144, 2.030372], [1.989022, 5.992303, 0.005775], [0.001142, 4.036022, 4.039294], [0.001142, 5.992303, 5.995575], [2.001624, 4.006048, 5.995575], [2.001624, 5.992303, 4.00932], [0.001142, 4.036022, 7.951856], [0.001142, 5.992303, 9.997495], [2.025738, 4.036144, 9.960779], [2.001624, 5.992303, 7.98183], [0.001142, 8.038396, 0.005775], [0.001142, 9.839182, 2.148696], [2.025738, 7.948462, 2.030372], [2.144063, 9.839182, 0.005775], [0.001142, 7.948584, 4.039294], [0.001142, 9.994223, 5.995575], [2.001624, 7.978558, 5.995575], [2.025738, 9.957507, 4.039416], [0.001142, 7.948584, 7.951856], [0.001142, 9.839182, 9.842454], [2.025738, 7.948462, 9.960779], [2.025738, 9.957507, 7.951734], [3.944849, 0.002503, 0.005775], [4.034783, 2.0271, 2.030372], [5.990942, 0.002503, 1.993656], [5.990942, 1.990384, 0.005775], [4.03466, 0.002503, 4.039294], [4.004687, 2.002985, 5.995575], [5.990942, 0.002503, 5.995575], [5.990942, 2.002985, 4.00932], [4.03466, 0.002503, 7.951856], [4.034783, 2.0271, 9.960779], [5.990942, 0.002503, 9.997495], [5.990942, 2.002985, 7.98183], [4.03466, 4.036022, 0.005775], [4.004687, 5.992303, 2.006257], [5.990942, 4.006048, 2.006257], [5.990942, 5.992303, 0.005775], [4.007693, 4.009054, 4.012326], [3.993809, 5.992303, 5.995575], [5.990942, 3.99517, 5.995575], [5.990942, 5.992303, 3.998442], [4.007693, 4.009054, 7.978824], [4.004687, 5.992303, 9.984893], [5.990942, 4.006048, 9.984893], [5.990942, 5.992303, 7.992708], [4.03466, 7.948584, 0.005775], [4.034783, 9.957507, 2.030372], [5.990942, 7.978558, 2.006257], [5.990942, 9.994223, 0.005775], [4.007693, 7.975552, 4.012326], [4.004687, 9.981621, 5.995575], [5.990942, 7.989436, 5.995575], [5.990942, 9.981621, 4.00932], [4.007693, 7.975552, 7.978824], [4.034783, 9.957507, 9.960779], [5.990942, 7.978558, 9.984893], [5.990942, 9.981621, 7.98183], [8.037034, 0.002503, 0.005775], [7.947101, 2.0271, 2.030372], [9.83782, 0.002503, 2.148696], [9.83782, 2.145424, 0.005775], [7.947223, 0.002503, 4.039294], [7.977197, 2.002985, 5.995575], [9.992861, 0.002503, 5.995575], [9.956145, 2.0271, 4.039416], [7.947223, 0.002503, 7.951856], [7.947101, 2.0271, 9.960779], [9.83782, 0.002503, 9.842454], [9.956145, 2.0271, 7.951734], [7.947223, 4.036022, 0.005775], [7.977197, 5.992303, 2.006257], [9.956145, 4.036144, 2.030372], [9.992861, 5.992303, 0.005775], [7.974191, 4.009054, 4.012326], [7.988075, 5.992303, 5.995575], [9.98026, 4.006048, 5.995575], [9.98026, 5.992303, 4.00932], [7.974191, 4.009054, 7.978824], [7.977197, 5.992303, 9.984893], [9.956145, 4.036144, 9.960779], [9.98026, 5.992303, 7.98183], [7.947223, 7.948584, 0.005775], [7.947101, 9.957507, 2.030372], [9.956145, 7.948462, 2.030372], [9.83782, 9.839182, 0.005775], [7.974191, 7.975552, 4.012326], [7.977197, 9.981621, 5.995575], [9.98026, 7.978558, 5.995575], [9.956145, 9.957507, 4.039416], [7.974191, 7.975552, 7.978824], [7.947101, 9.957507, 9.960779], [9.956145, 7.948462, 9.960779], [9.956145, 9.957507, 7.951734]]}}, {"cell": "clean Σ5(210) tilt boundary", "dft_version": "0.2.0", "k_mesh": [6, 6, 3], "energy_eV": -47550.19484533505, "stress_GPa": [[1.1474, -0.0081, -0.0305], [-0.0081, 1.0438, -0.0202], [-0.0305, -0.0202, -0.1638]], "total_site_moment_bohr_magnetons": 0.0, "start_made_by": "relaxation in the learned potential PET-OMat", "start_angstrom": {"symbols": ["Al", "Al", "Al", "Al", "Al", "Al", "Al", "Al", "Al", "Al", "Al", "Al", "Al", "Al", "Al", "Al", "Al", "Al", "Al", "Al", "Al", "Al", "Al", "Al", "Al", "Al", "Al", "Al", "Al", "Al", "Al", "Al", "Al", "Al", "Al", "Al", "Al", "Al", "Al", "Al", "Al", "Al", "Al", "Al", "Al", "Al", "Al", "Al", "Al", "Al", "Al", "Al", "Al", "Al", "Al", "Al", "Al", "Al", "Al", "Al", "Al", "Al", "Al", "Al", "Al", "Al", "Al", "Al", "Al", "Al", "Al", "Al", "Al", "Al", "Al", "Al", "Al", "Al", "Al", "Al", "Al", "Al", "Al", "Al", "Al", "Al", "Al", "Al"], "cell": [[7.9864, 0.0, 0.0], [0.0, 8.929067, 0.0], [1.963323, -0.967316, 20.647925]], "positions": [[3.969121, 7.983656, 16.327994], [3.970422, 5.319845, 17.03033], [1.972177, 7.093885, 17.963649], [1.97211, 4.444408, 18.904418], [3.968736, 6.201106, 19.753597], [9.958331, -0.945847, 20.659217], [2.005004, 1.803582, 0.916911], [4.00163, 3.560279, 1.76609], [4.001562, 0.910802, 2.706859], [2.003317, 2.684842, 3.640178], [2.004619, 0.021032, 4.342514], [1.979569, 6.159783, 15.052795], [3.98274, 8.010216, 13.777139], [1.985715, 0.882248, 13.066823], [1.986866, 7.1207, 12.142896], [3.984285, 0.014464, 11.191094], [7.97837, 6.23461, 10.335254], [1.989455, 7.990224, 9.479414], [3.986874, 0.883988, 8.527612], [3.988024, 7.122439, 7.603685], [1.990999, -0.005528, 6.893369], [3.99417, 1.844905, 5.617713], [5.965721, 3.519122, 16.327994], [5.967022, 0.855312, 17.03033], [3.968777, 2.629352, 17.963649], [3.96871, -0.020125, 18.904418], [5.965336, 1.736572, 19.753597], [3.968531, 3.518686, 20.659217], [4.001604, 6.268115, 0.916911], [5.99823, 8.024813, 1.76609], [5.998162, 5.375336, 2.706859], [3.999917, 7.149376, 3.640178], [4.001219, 4.485565, 4.342514], [3.976169, 1.695249, 15.052795], [5.97934, 3.545683, 13.777139], [3.982315, 5.346782, 13.066823], [3.983466, 2.656167, 12.142896], [5.980885, 4.478997, 11.191094], [1.98857, 1.770077, 10.335254], [3.986055, 3.52569, 9.479414], [5.983474, 5.348521, 8.527612], [5.984624, 2.657906, 7.603685], [3.987599, 4.459005, 6.893369], [5.99077, 6.309438, 5.617713], [7.962321, 7.983656, 16.327994], [7.963622, 5.319845, 17.03033], [5.965377, 7.093885, 17.963649], [5.96531, 4.444408, 18.904418], [7.961936, 6.201106, 19.753597], [5.965131, -0.945847, 20.659217], [5.998204, 1.803582, 0.916911], [7.99483, 3.560279, 1.76609], [7.994762, 0.910802, 2.706859], [5.996517, 2.684842, 3.640178], [5.997819, 0.021032, 4.342514], [5.972769, 6.159783, 15.052795], [7.97594, 8.010216, 13.777139], [5.978915, 0.882248, 13.066823], [5.980066, 7.1207, 12.142896], [7.977485, 0.014464, 11.191094], [3.98517, 6.23461, 10.335254], [5.982655, 7.990224, 9.479414], [7.980074, 0.883988, 8.527612], [7.981224, 7.122439, 7.603685], [5.984199, -0.005528, 6.893369], [7.98737, 1.844905, 5.617713], [1.972521, 3.519122, 16.327994], [1.973822, 0.855312, 17.03033], [7.961977, 2.629352, 17.963649], [7.96191, -0.020125, 18.904418], [1.972136, 1.736572, 19.753597], [7.961731, 3.518686, 20.659217], [7.994804, 6.268115, 0.916911], [2.00503, 8.024813, 1.76609], [2.004962, 5.375336, 2.706859], [7.993117, 7.149376, 3.640178], [7.994419, 4.485565, 4.342514], [7.969369, 1.695249, 15.052795], [1.98614, 3.545683, 13.777139], [7.975515, 5.346782, 13.066823], [7.976666, 2.656167, 12.142896], [1.987685, 4.478997, 11.191094], [5.98177, 1.770077, 10.335254], [7.979255, 3.52569, 9.479414], [1.990274, 5.348521, 8.527612], [1.991424, 2.657906, 7.603685], [7.980799, 4.459005, 6.893369], [1.99757, 6.309438, 5.617713]]}, "relaxed_by_dft_angstrom": {"symbols": ["Al", "Al", "Al", "Al", "Al", "Al", "Al", "Al", "Al", "Al", "Al", "Al", "Al", "Al", "Al", "Al", "Al", "Al", "Al", "Al", "Al", "Al", "Al", "Al", "Al", "Al", "Al", "Al", "Al", "Al", "Al", "Al", "Al", "Al", "Al", "Al", "Al", "Al", "Al", "Al", "Al", "Al", "Al", "Al", "Al", "Al", "Al", "Al", "Al", "Al", "Al", "Al", "Al", "Al", "Al", "Al", "Al", "Al", "Al", "Al", "Al", "Al", "Al", "Al", "Al", "Al", "Al", "Al", "Al", "Al", "Al", "Al", "Al", "Al", "Al", "Al", "Al", "Al", "Al", "Al", "Al", "Al", "Al", "Al", "Al", "Al", "Al", "Al"], "cell": [[7.9864, 0.0, 0.0], [0.0, 8.929067, 0.0], [1.963323, -0.967316, 20.647925]], "positions": [[3.97259, 7.97898, 16.325213], [3.972203, 5.308927, 17.015453], [1.974022, 7.07277, 17.953382], [1.972997, 4.421212, 18.898987], [3.969067, 6.188509, 19.753048], [9.958331, -0.945848, 20.659217], [2.004673, 1.816178, 0.91746], [4.000743, 3.583476, 1.771521], [3.999718, 0.931918, 2.717126], [2.001537, 2.695761, 3.655055], [2.00115, 0.025707, 4.345295], [1.978063, 6.17674, 15.056726], [3.980667, 8.007582, 13.782592], [1.9841, 0.87279, 13.089037], [1.985766, 7.104908, 12.143829], [3.983712, 0.001213, 11.19996], [7.97837, 6.234611, 10.335254], [1.990027, 8.003474, 9.470548], [3.987973, 0.89978, 8.526679], [3.98964, 7.131898, 7.581471], [1.993072, -0.002894, 6.887916], [3.995676, 1.827947, 5.613782], [5.96919, 3.514447, 16.325213], [5.968803, 0.844393, 17.015453], [3.970622, 2.608236, 17.953382], [3.969597, -0.043322, 18.898987], [5.965667, 1.723976, 19.753048], [3.968531, 3.518686, 20.659217], [4.001273, 6.280712, 0.91746], [5.997343, 8.04801, 1.771521], [5.996318, 5.396451, 2.717126], [3.998137, 7.160294, 3.655055], [3.99775, 4.490241, 4.345295], [3.974663, 1.712207, 15.056726], [5.977267, 3.543048, 13.782592], [3.9807, 5.337323, 13.089037], [3.982366, 2.640374, 12.143829], [5.980312, 4.465747, 11.19996], [1.98857, 1.770077, 10.335254], [3.986627, 3.538941, 9.470548], [5.984573, 5.364313, 8.526679], [5.98624, 2.667364, 7.581471], [3.989672, 4.461639, 6.887916], [5.992276, 6.292481, 5.613782], [7.96579, 7.97898, 16.325213], [7.965403, 5.308927, 17.015453], [5.967222, 7.07277, 17.953382], [5.966197, 4.421212, 18.898987], [7.962267, 6.188509, 19.753048], [5.965131, -0.945848, 20.659217], [5.997873, 1.816178, 0.91746], [7.993943, 3.583476, 1.771521], [7.992918, 0.931918, 2.717126], [5.994737, 2.695761, 3.655055], [5.99435, 0.025707, 4.345295], [5.971263, 6.17674, 15.056726], [7.973867, 8.007582, 13.782592], [5.9773, 0.87279, 13.089037], [5.978966, 7.104908, 12.143829], [7.976912, 0.001213, 11.19996], [3.98517, 6.234611, 10.335254], [5.983227, 8.003474, 9.470548], [7.981173, 0.89978, 8.526679], [7.98284, 7.131898, 7.581471], [5.986272, -0.002894, 6.887916], [7.988876, 1.827947, 5.613782], [1.97599, 3.514447, 16.325213], [1.975603, 0.844393, 17.015453], [7.963822, 2.608236, 17.953382], [7.962797, -0.043322, 18.898987], [1.972467, 1.723976, 19.753048], [7.961731, 3.518686, 20.659217], [7.994473, 6.280712, 0.91746], [2.004143, 8.04801, 1.771521], [2.003118, 5.396451, 2.717126], [7.991337, 7.160294, 3.655055], [7.99095, 4.490241, 4.345295], [7.967863, 1.712207, 15.056726], [1.984067, 3.543048, 13.782592], [7.9739, 5.337323, 13.089037], [7.975566, 2.640374, 12.143829], [1.987112, 4.465747, 11.19996], [5.98177, 1.770077, 10.335254], [7.979827, 3.538941, 9.470548], [1.991373, 5.364313, 8.526679], [1.99304, 2.667364, 7.581471], [7.982872, 4.461639, 6.887916], [1.999076, 6.292481, 5.613782]]}}, {"cell": "Σ5(210) tilt boundary with one Ba", "site": "in place of one Al, 1.3 Å from site 1, with like sites only 2.54 Å apart, 20 neighbours at 3.12–4.21 Å and the next at 4.74", "energy_from_the_grain_eV": -3.551, "k_mesh": [6, 6, 3], "energy_eV": -52974.77024143851, "stress_GPa": [[-0.2724, 0.0004, -0.0038], [0.0004, -1.046, -0.0742], [-0.0038, -0.0742, -1.981]], "total_site_moment_bohr_magnetons": 0.0, "start_made_by": "relaxation in the learned potential PET-OMat", "start_angstrom": {"symbols": ["Al", "Al", "Al", "Al", "Al", "Al", "Al", "Al", "Al", "Al", "Al", "Al", "Al", "Al", "Al", "Al", "Al", "Al", "Al", "Al", "Al", "Al", "Al", "Al", "Al", "Al", "Al", "Al", "Al", "Al", "Al", "Al", "Al", "Al", "Al", "Al", "Al", "Al", "Al", "Al", "Al", "Al", "Al", "Al", "Al", "Al", "Al", "Al", "Al", "Al", "Al", "Al", "Al", "Al", "Ba", "Al", "Al", "Al", "Al", "Al", "Al", "Al", "Al", "Al", "Al", "Al", "Al", "Al", "Al", "Al", "Al", "Al", "Al", "Al", "Al", "Al", "Al", "Al", "Al", "Al", "Al", "Al", "Al", "Al", "Al", "Al", "Al", "Al"], "cell": [[7.9864, 0.0, 0.0], [0.0, 8.929067, 0.0], [1.963323, -0.967316, 20.647925]], "positions": [[3.967373, 7.932379, 16.330025], [3.969608, 5.26301, 16.991337], [1.970086, 7.024274, 17.945733], [1.971465, 4.387314, 18.876022], [3.96864, 6.147479, 19.721161], [9.954511, -1.000837, 20.642655], [2.003686, 1.753861, 0.856413], [3.996964, 3.555012, 1.660727], [3.991037, 0.849727, 2.723692], [1.999892, 2.714208, 3.410228], [1.997003, -0.085207, 4.340126], [1.972398, 6.143014, 15.084242], [3.985469, 7.971002, 13.799137], [1.98725, 0.83309, 13.123652], [1.991567, 7.070779, 12.185865], [3.986045, -0.046952, 11.227603], [7.957367, 6.212141, 10.38487], [1.995347, 7.980896, 9.52871], [3.984748, 0.826023, 8.54006], [4.011941, 7.060606, 7.609439], [1.993724, -0.093571, 6.909557], [3.398183, 2.069645, 5.616676], [5.966937, 3.479311, 16.334142], [5.969295, 0.79525, 16.978015], [3.969583, 2.558861, 17.923149], [3.970558, -0.095392, 18.879906], [5.956881, 1.67461, 19.689926], [3.967253, 3.490516, 20.593728], [4.027536, 6.252244, 0.881952], [5.994648, 8.048067, 1.913129], [5.991827, 5.324276, 2.680557], [4.011517, 7.074165, 3.640595], [3.875879, 4.471939, 4.289851], [3.962166, 1.68265, 15.074799], [5.981752, 3.523525, 13.814497], [3.985228, 5.312066, 13.138773], [3.978341, 2.599244, 12.218293], [5.98292, 4.44675, 11.274701], [1.991439, 1.724373, 10.414149], [3.982202, 3.5178, 9.592152], [5.987991, 5.295248, 8.577418], [5.992038, 3.382975, 5.615729], [3.869176, 4.460586, 6.957405], [5.992366, 5.936042, 5.631379], [7.965104, 7.919209, 16.310474], [7.963344, 5.264892, 17.012967], [5.96699, 7.025612, 17.939472], [5.966029, 4.389326, 18.874772], [7.960462, 6.163546, 19.760867], [5.966429, -1.001539, 20.64205], [5.996545, 1.725244, 0.750173], [7.993765, 3.555848, 1.66147], [7.995652, 0.850552, 2.724605], [5.99294, 2.597803, 3.257125], [5.987913, 0.131148, 5.623919], [5.973787, 6.153149, 15.06815], [7.973962, 7.97199, 13.785843], [5.977408, 0.82802, 13.190748], [5.980279, 7.096017, 12.138501], [7.981431, -0.047603, 11.221832], [4.013721, 6.211434, 10.386071], [5.986959, 8.011533, 9.351731], [7.989412, 0.828235, 8.537609], [7.966865, 7.059768, 7.610619], [5.986354, 2.565565, 8.022155], [8.584826, 2.073925, 5.610693], [1.970695, 3.474067, 16.335744], [1.971023, 0.792586, 16.99264], [7.960104, 2.560179, 17.924656], [7.959873, -0.103212, 18.834073], [1.97855, 1.674956, 19.69336], [7.959726, 3.485033, 20.590134], [7.964, 6.252788, 0.882241], [2.002195, 8.014916, 1.724169], [1.999809, 5.407893, 2.592498], [7.972856, 7.07581, 3.640153], [8.101167, 4.473786, 4.288214], [7.97788, 1.677201, 15.071684], [1.985109, 3.519154, 13.814172], [7.974483, 5.313067, 13.130082], [7.985487, 2.597595, 12.215881], [1.99074, 4.454312, 11.277115], [5.984037, 1.687891, 10.534116], [7.989203, 3.519092, 9.590182], [1.996049, 5.391663, 8.663588], [1.995657, 2.691913, 7.83137], [8.112079, 4.461504, 6.956385], [1.997919, 6.256138, 5.621034]]}, "relaxed_by_dft_angstrom": {"symbols": ["Al", "Al", "Al", "Al", "Al", "Al", "Al", "Al", "Al", "Al", "Al", "Al", "Al", "Al", "Al", "Al", "Al", "Al", "Al", "Al", "Al", "Al", "Al", "Al", "Al", "Al", "Al", "Al", "Al", "Al", "Al", "Al", "Al", "Al", "Al", "Al", "Al", "Al", "Al", "Al", "Al", "Al", "Al", "Al", "Al", "Al", "Al", "Al", "Al", "Al", "Al", "Al", "Al", "Al", "Ba", "Al", "Al", "Al", "Al", "Al", "Al", "Al", "Al", "Al", "Al", "Al", "Al", "Al", "Al", "Al", "Al", "Al", "Al", "Al", "Al", "Al", "Al", "Al", "Al", "Al", "Al", "Al", "Al", "Al", "Al", "Al", "Al", "Al"], "cell": [[7.9864, 0.0, 0.0], [0.0, 8.929067, 0.0], [1.963323, -0.967316, 20.647925]], "positions": [[3.970665, 7.92446, 16.325458], [3.969558, 5.256246, 16.985964], [1.975227, 7.022243, 17.93375], [1.972973, 4.391498, 18.870448], [3.968708, 6.152762, 19.715952], [9.948763, -0.999231, 20.626448], [2.004203, 1.756819, 0.829297], [3.999704, 3.549297, 1.653831], [3.9979, 0.851033, 2.679861], [2.001934, 2.702148, 3.381566], [2.006027, -0.053193, 4.330393], [1.975896, 6.131324, 15.080208], [3.977663, 7.960976, 13.802385], [1.988304, 0.834124, 13.133981], [1.990206, 7.072446, 12.183985], [3.99366, -0.044146, 11.243792], [7.954727, 6.207061, 10.399079], [1.989443, 7.983085, 9.538729], [3.987401, 0.829164, 8.579327], [3.984564, 7.064723, 7.666533], [1.989503, -0.064654, 6.917395], [3.384393, 2.101478, 5.621158], [5.969496, 3.472809, 16.334893], [5.967208, 0.790818, 16.970455], [3.970424, 2.561141, 17.918356], [3.97035, -0.093107, 18.869591], [5.958355, 1.678855, 19.674023], [3.968685, 3.48681, 20.590069], [4.028994, 6.244989, 0.87037], [5.995844, 8.036178, 1.871255], [5.995407, 5.335783, 2.674203], [3.992284, 7.077602, 3.588996], [3.885198, 4.4782, 4.288904], [3.968558, 1.677127, 15.070608], [5.983945, 3.516683, 13.818167], [3.983301, 5.307076, 13.137896], [3.977879, 2.597453, 12.238718], [5.981074, 4.444673, 11.280129], [1.99032, 1.725276, 10.442742], [3.984733, 3.515389, 9.606411], [5.984021, 5.312274, 8.580693], [5.9891, 3.351392, 5.633033], [3.880218, 4.463585, 6.964439], [5.990794, 5.934267, 5.632686], [7.964003, 7.914676, 16.312479], [7.965746, 5.260229, 17.003308], [5.963636, 7.021439, 17.930505], [5.96449, 4.392674, 18.870789], [7.960617, 6.16289, 19.732751], [5.97309, -1.000346, 20.62598], [5.997481, 1.730875, 0.746082], [7.993084, 3.550933, 1.654181], [7.993977, 0.851472, 2.683163], [5.99689, 2.608411, 3.235735], [5.985731, 0.122754, 5.622823], [5.976484, 6.142915, 15.074304], [7.984153, 7.964871, 13.793806], [5.978057, 0.824329, 13.187662], [5.981291, 7.091748, 12.168461], [7.970512, -0.04235, 11.240682], [4.012048, 6.205865, 10.398228], [5.983804, 8.001498, 9.403378], [7.979223, 0.829982, 8.577882], [7.984806, 7.062683, 7.664338], [5.982968, 2.586697, 8.023566], [8.593528, 2.09949, 5.612162], [1.971506, 3.464473, 16.335882], [1.974651, 0.78709, 16.982993], [7.962538, 2.562899, 17.920851], [7.960593, -0.095403, 18.830896], [1.978032, 1.678452, 19.676022], [7.96018, 3.479496, 20.586686], [7.964567, 6.245331, 0.868925], [2.002911, 8.014609, 1.717102], [2.001594, 5.395741, 2.585195], [7.997147, 7.080038, 3.588564], [8.102451, 4.479905, 4.29065], [7.977218, 1.672657, 15.07207], [1.984237, 3.512682, 13.820103], [7.977182, 5.310507, 13.132784], [7.984824, 2.597357, 12.235671], [1.990074, 4.45273, 11.280069], [5.981465, 1.698936, 10.537501], [7.98241, 3.514399, 9.607734], [1.990727, 5.375533, 8.662885], [1.990889, 2.674172, 7.868068], [8.093543, 4.459865, 6.964675], [1.998691, 6.284868, 5.62375]]}}, {"cell": "clean Σ9(221) tilt boundary", "dft_version": "0.2.0", "k_mesh": [6, 6, 2], "energy_eV": -51873.95274300951, "stress_GPa": [[0.6653, -0.0, -0.0], [-0.0, 0.4298, -0.0756], [-0.0, -0.0756, -0.1205]], "total_site_moment_bohr_magnetons": 0.0, "start_made_by": "relaxation in the learned potential PET-OMat", "start_angstrom": {"symbols": ["Al", "Al", "Al", "Al", "Al", "Al", "Al", "Al", "Al", "Al", "Al", "Al", "Al", "Al", "Al", "Al", "Al", "Al", "Al", "Al", "Al", "Al", "Al", "Al", "Al", "Al", "Al", "Al", "Al", "Al", "Al", "Al", "Al", "Al", "Al", "Al", "Al", "Al", "Al", "Al", "Al", "Al", "Al", "Al", "Al", "Al", "Al", "Al", "Al", "Al", "Al", "Al", "Al", "Al", "Al", "Al", "Al", "Al", "Al", "Al", "Al", "Al", "Al", "Al", "Al", "Al", "Al", "Al", "Al", "Al", "Al", "Al", "Al", "Al", "Al", "Al", "Al", "Al", "Al", "Al", "Al", "Al", "Al", "Al", "Al", "Al", "Al", "Al", "Al", "Al", "Al", "Al", "Al", "Al", "Al", "Al"], "cell": [[8.470856, 0.0, 0.0], [0.0, 8.470856, 0.0], [-0.0, -1.976533, 22.169873]], "positions": [[0.696981, 6.234235, 17.330133], [2.10879, 0.186205, 16.924385], [0.696981, 1.96728, 18.621892], [2.10879, 4.391044, 18.980704], [0.696981, -1.683618, 19.920353], [2.10879, 0.587889, 20.543976], [0.696981, 2.988031, 21.191383], [2.10879, 5.304702, 21.759375], [0.696981, 1.185464, 0.437215], [2.10879, 3.502134, 1.005208], [0.696981, 5.902277, 1.652615], [2.10879, 8.173784, 2.276238], [0.696981, 2.099122, 3.215887], [2.10879, 4.522885, 3.574698], [0.696981, 6.30396, 5.272205], [2.10879, 0.255931, 4.866457], [0.696981, 2.575184, 16.034259], [2.10879, 4.859469, 15.412936], [0.696981, -1.197228, 14.764753], [2.10879, 1.113983, 14.130154], [0.696981, 3.473735, 13.374828], [2.10879, 5.840253, 12.779496], [0.696981, -0.286709, 12.099228], [2.10879, 2.048191, 11.437266], [0.696981, 4.441974, 10.759324], [2.10879, 6.776875, 10.097363], [0.696981, 0.649913, 9.417095], [2.10879, 3.016431, 8.821762], [0.696981, 5.376183, 8.066436], [2.10879, 7.687393, 7.431838], [0.696981, 1.630697, 6.783655], [2.10879, 3.914982, 6.162332], [3.5206, 6.234235, 17.330133], [4.932409, 0.186205, 16.924385], [3.5206, 1.96728, 18.621892], [4.932409, 4.391044, 18.980704], [3.5206, -1.683618, 19.920353], [4.932409, 0.587889, 20.543976], [3.5206, 2.988031, 21.191383], [4.932409, 5.304702, 21.759375], [3.5206, 1.185464, 0.437215], [4.932409, 3.502134, 1.005208], [3.5206, 5.902277, 1.652615], [4.932409, 8.173784, 2.276238], [3.5206, 2.099122, 3.215887], [4.932409, 4.522885, 3.574698], [3.5206, 6.30396, 5.272205], [4.932409, 0.255931, 4.866457], [3.5206, 2.575184, 16.034259], [4.932409, 4.859469, 15.412936], [3.5206, -1.197228, 14.764753], [4.932409, 1.113983, 14.130154], [3.5206, 3.473735, 13.374828], [4.932409, 5.840253, 12.779496], [3.5206, -0.286709, 12.099228], [4.932409, 2.048191, 11.437266], [3.5206, 4.441974, 10.759324], [4.932409, 6.776875, 10.097363], [3.5206, 0.649913, 9.417095], [4.932409, 3.016431, 8.821762], [3.5206, 5.376183, 8.066436], [4.932409, 7.687393, 7.431838], [3.5206, 1.630697, 6.783655], [4.932409, 3.914982, 6.162332], [6.344218, 6.234235, 17.330133], [7.756028, 0.186205, 16.924385], [6.344218, 1.96728, 18.621892], [7.756028, 4.391044, 18.980704], [6.344218, -1.683618, 19.920353], [7.756028, 0.587889, 20.543976], [6.344218, 2.988031, 21.191383], [7.756028, 5.304702, 21.759375], [6.344218, 1.185464, 0.437215], [7.756028, 3.502134, 1.005208], [6.344218, 5.902277, 1.652615], [7.756028, 8.173784, 2.276238], [6.344218, 2.099122, 3.215887], [7.756028, 4.522885, 3.574698], [6.344218, 6.30396, 5.272205], [7.756028, 0.255931, 4.866457], [6.344218, 2.575184, 16.034259], [7.756028, 4.859469, 15.412936], [6.344218, -1.197228, 14.764753], [7.756028, 1.113983, 14.130154], [6.344218, 3.473735, 13.374828], [7.756028, 5.840253, 12.779496], [6.344218, -0.286709, 12.099228], [7.756028, 2.048191, 11.437266], [6.344218, 4.441974, 10.759324], [7.756028, 6.776875, 10.097363], [6.344218, 0.649913, 9.417095], [7.756028, 3.016431, 8.821762], [6.344218, 5.376183, 8.066436], [7.756028, 7.687393, 7.431838], [6.344218, 1.630697, 6.783655], [7.756028, 3.914982, 6.162332]]}, "relaxed_by_dft_angstrom": {"symbols": ["Al", "Al", "Al", "Al", "Al", "Al", "Al", "Al", "Al", "Al", "Al", "Al", "Al", "Al", "Al", "Al", "Al", "Al", "Al", "Al", "Al", "Al", "Al", "Al", "Al", "Al", "Al", "Al", "Al", "Al", "Al", "Al", "Al", "Al", "Al", "Al", "Al", "Al", "Al", "Al", "Al", "Al", "Al", "Al", "Al", "Al", "Al", "Al", "Al", "Al", "Al", "Al", "Al", "Al", "Al", "Al", "Al", "Al", "Al", "Al", "Al", "Al", "Al", "Al", "Al", "Al", "Al", "Al", "Al", "Al", "Al", "Al", "Al", "Al", "Al", "Al", "Al", "Al", "Al", "Al", "Al", "Al", "Al", "Al", "Al", "Al", "Al", "Al", "Al", "Al", "Al", "Al", "Al", "Al", "Al", "Al"], "cell": [[8.470856, 0.0, 0.0], [0.0, 8.470856, 0.0], [0.0, -1.976533, 22.169873]], "positions": [[0.696981, 6.229001, 17.336479], [2.10879, 0.177222, 16.872557], [0.696981, 1.940327, 18.605692], [2.10879, 4.371226, 19.00581], [0.696981, -1.684727, 19.921226], [2.10879, 0.599334, 20.554629], [0.696981, 2.985345, 21.175423], [2.10879, 5.308832, 21.767718], [0.696981, 1.181334, 0.428872], [2.10879, 3.50482, 1.021167], [0.696981, 5.890831, 1.641961], [2.10879, 8.174893, 2.275364], [0.696981, 2.118939, 3.190781], [2.10879, 4.549839, 3.590899], [0.696981, 6.312944, 5.324033], [2.10879, 0.261165, 4.860111], [0.696981, 2.576846, 16.02574], [2.10879, 4.871409, 15.406802], [0.696981, -1.206397, 14.759712], [2.10879, 1.113511, 14.11714], [0.696981, 3.477314, 13.383515], [2.10879, 5.834682, 12.773413], [0.696981, -0.284554, 12.097152], [2.10879, 2.055143, 11.438552], [0.696981, 4.435023, 10.758039], [2.10879, 6.774719, 10.099438], [0.696981, 0.655483, 9.423177], [2.10879, 3.012851, 8.813076], [0.696981, 5.376655, 8.079451], [2.10879, 7.696562, 7.436878], [0.696981, 1.618757, 6.789789], [2.10879, 3.913319, 6.170851], [3.5206, 6.229001, 17.336479], [4.932409, 0.177222, 16.872557], [3.5206, 1.940327, 18.605692], [4.932409, 4.371226, 19.00581], [3.5206, -1.684727, 19.921226], [4.932409, 0.599334, 20.554629], [3.5206, 2.985345, 21.175423], [4.932409, 5.308832, 21.767718], [3.5206, 1.181334, 0.428872], [4.932409, 3.50482, 1.021167], [3.5206, 5.890831, 1.641961], [4.932409, 8.174893, 2.275364], [3.5206, 2.118939, 3.190781], [4.932409, 4.549839, 3.590899], [3.5206, 6.312944, 5.324033], [4.932409, 0.261165, 4.860111], [3.5206, 2.576846, 16.02574], [4.932409, 4.871409, 15.406802], [3.5206, -1.206397, 14.759712], [4.932409, 1.113511, 14.11714], [3.5206, 3.477314, 13.383515], [4.932409, 5.834682, 12.773413], [3.5206, -0.284554, 12.097152], [4.932409, 2.055143, 11.438552], [3.5206, 4.435023, 10.758039], [4.932409, 6.774719, 10.099438], [3.5206, 0.655483, 9.423177], [4.932409, 3.012851, 8.813076], [3.5206, 5.376655, 8.079451], [4.932409, 7.696562, 7.436878], [3.5206, 1.618757, 6.789789], [4.932409, 3.913319, 6.170851], [6.344218, 6.229001, 17.336479], [7.756028, 0.177222, 16.872557], [6.344218, 1.940327, 18.605692], [7.756028, 4.371226, 19.00581], [6.344218, -1.684727, 19.921226], [7.756028, 0.599334, 20.554629], [6.344218, 2.985345, 21.175423], [7.756028, 5.308832, 21.767718], [6.344218, 1.181334, 0.428872], [7.756028, 3.50482, 1.021167], [6.344218, 5.890831, 1.641961], [7.756028, 8.174893, 2.275364], [6.344218, 2.118939, 3.190781], [7.756028, 4.549839, 3.590899], [6.344218, 6.312944, 5.324033], [7.756028, 0.261165, 4.860111], [6.344218, 2.576846, 16.02574], [7.756028, 4.871409, 15.406802], [6.344218, -1.206397, 14.759712], [7.756028, 1.113511, 14.11714], [6.344218, 3.477314, 13.383515], [7.756028, 5.834682, 12.773413], [6.344218, -0.284554, 12.097152], [7.756028, 2.055143, 11.438552], [6.344218, 4.435023, 10.758039], [7.756028, 6.774719, 10.099438], [6.344218, 0.655483, 9.423177], [7.756028, 3.012851, 8.813076], [6.344218, 5.376655, 8.079451], [7.756028, 7.696562, 7.436878], [6.344218, 1.618757, 6.789789], [7.756028, 3.913319, 6.170851]]}}, {"cell": "Σ9(221) tilt boundary with one Ba", "site": "in place of one Al, with the grains slid, 16 neighbours at 3.26–3.92 Å and the next at 4.25", "energy_from_the_grain_eV": -3.088, "k_mesh": [6, 6, 2], "energy_eV": -57298.028712429434, "stress_GPa": [[-0.6968, 0.0536, -0.066], [0.0536, -1.4104, 0.0167], [-0.066, 0.0167, -2.1215]], "total_site_moment_bohr_magnetons": 0.0, "start_made_by": "relaxation in the learned potential PET-OMat", "start_angstrom": {"symbols": ["Al", "Al", "Al", "Al", "Al", "Al", "Al", "Al", "Al", "Al", "Al", "Al", "Al", "Al", "Al", "Al", "Al", "Al", "Al", "Al", "Al", "Al", "Al", "Al", "Al", "Al", "Al", "Al", "Al", "Ba", "Al", "Al", "Al", "Al", "Al", "Al", "Al", "Al", "Al", "Al", "Al", "Al", "Al", "Al", "Al", "Al", "Al", "Al", "Al", "Al", "Al", "Al", "Al", "Al", "Al", "Al", "Al", "Al", "Al", "Al", "Al", "Al", "Al", "Al", "Al", "Al", "Al", "Al", "Al", "Al", "Al", "Al", "Al", "Al", "Al", "Al", "Al", "Al", "Al", "Al", "Al", "Al", "Al", "Al", "Al", "Al", "Al", "Al", "Al", "Al", "Al", "Al", "Al", "Al", "Al", "Al"], "cell": [[8.470856, 0.0, 0.0], [0.0, 8.470856, 0.0], [0.0, -1.976533, 22.169873]], "positions": [[0.741758, 6.615097, 17.461056], [2.149324, 0.424091, 16.800317], [0.734115, 1.793977, 18.716829], [2.145341, 4.223945, 18.414645], [0.727077, -2.38822, 20.016134], [2.136011, 0.042625, 20.377205], [0.719922, 2.435793, 21.265013], [2.126529, 4.734752, 21.931061], [0.721757, 0.651673, 0.340572], [2.144029, 2.959504, 0.984546], [0.722024, 5.31095, 1.719008], [2.114015, 7.721359, 2.377282], [0.760126, 1.594798, 2.942205], [2.14811, 3.903173, 3.611303], [0.672433, 6.287916, 4.389429], [0.788231, 2.514027, 5.594436], [0.744357, 2.860679, 16.214152], [2.156481, 5.175937, 15.580775], [0.751434, -0.963973, 14.826746], [2.152872, 1.416859, 14.222824], [0.755116, 3.768454, 13.603155], [2.177536, 6.100437, 12.884215], [0.747069, 0.005775, 12.249119], [2.159757, 2.383161, 11.565135], [0.788835, 4.692611, 10.964502], [2.148981, 7.109549, 10.230165], [0.731837, 0.985256, 9.611416], [2.211392, 3.074049, 8.446342], [0.719116, 5.612014, 8.422212], [2.108085, 8.229612, 6.740208], [-0.943109, 1.204478, 7.403106], [2.115649, 4.854877, 6.188891], [3.563617, 6.619283, 17.468906], [4.974674, 0.421809, 16.798476], [3.559377, 1.791642, 18.711826], [4.9652, 4.220832, 18.421993], [3.540633, -2.386135, 20.028107], [4.951856, 0.045227, 20.390761], [3.535267, 2.451498, 21.250984], [4.953067, 4.726176, 21.905489], [3.540628, 0.648923, 0.376183], [4.928992, 2.957982, 0.998723], [3.53603, 5.326663, 1.707464], [4.95971, 7.69722, 2.331129], [3.528064, 1.523392, 3.102743], [4.922395, 3.939819, 3.6127], [3.547289, 6.337369, 4.331173], [5.038905, 0.080099, 5.115744], [3.562293, 2.855397, 16.206438], [4.974279, 5.167466, 15.59875], [3.560877, -0.954885, 14.833261], [4.97185, 1.41744, 14.227727], [3.557989, 3.765234, 13.599554], [4.962081, 6.07575, 12.948611], [3.558816, 0.020928, 12.247277], [4.972216, 2.382261, 11.600282], [3.575571, 4.604761, 10.876353], [4.960701, 7.017273, 10.384356], [3.59285, 0.985207, 9.601485], [5.090362, 2.892721, 8.183017], [3.536305, 5.587673, 8.40953], [5.189773, 8.003764, 7.828175], [3.556305, 2.563426, 5.763914], [4.963189, 4.964002, 6.207517], [6.391236, 6.612431, 17.462271], [7.800851, 0.419696, 16.803221], [6.382454, 1.78896, 18.717916], [7.790901, 4.222182, 18.42041], [6.364226, -2.383465, 20.012401], [7.782742, 0.04475, 20.395609], [6.356532, 2.430708, 21.262023], [7.776786, 4.710583, 21.880761], [6.361694, 0.647916, 0.336173], [7.776753, 2.961033, 1.001275], [6.362696, 5.307348, 1.703086], [7.776255, 7.68299, 2.268328], [6.322591, 1.587696, 2.911705], [7.774247, 3.922237, 3.640418], [6.403564, 6.270262, 4.361629], [7.799041, 0.256128, 4.800691], [6.387699, 2.854304, 16.220528], [7.804895, 5.171293, 15.578076], [6.389041, -0.968882, 14.847887], [7.80993, 1.411136, 14.250148], [6.393907, 3.75647, 13.632482], [7.820268, 6.099063, 12.904528], [6.395536, -0.011912, 12.311127], [7.829203, 2.371733, 11.648777], [6.391683, 4.653776, 11.041113], [7.783806, 7.090685, 10.253173], [6.381682, 0.974812, 9.790671], [7.832063, 3.320708, 9.023593], [6.254294, 5.464046, 8.542393], [7.449559, 7.087805, 6.830224], [6.23062, 2.529099, 5.528933], [7.750969, 4.530944, 6.361467]]}, "relaxed_by_dft_angstrom": {"symbols": ["Al", "Al", "Al", "Al", "Al", "Al", "Al", "Al", "Al", "Al", "Al", "Al", "Al", "Al", "Al", "Al", "Al", "Al", "Al", "Al", "Al", "Al", "Al", "Al", "Al", "Al", "Al", "Al", "Al", "Ba", "Al", "Al", "Al", "Al", "Al", "Al", "Al", "Al", "Al", "Al", "Al", "Al", "Al", "Al", "Al", "Al", "Al", "Al", "Al", "Al", "Al", "Al", "Al", "Al", "Al", "Al", "Al", "Al", "Al", "Al", "Al", "Al", "Al", "Al", "Al", "Al", "Al", "Al", "Al", "Al", "Al", "Al", "Al", "Al", "Al", "Al", "Al", "Al", "Al", "Al", "Al", "Al", "Al", "Al", "Al", "Al", "Al", "Al", "Al", "Al", "Al", "Al", "Al", "Al", "Al", "Al"], "cell": [[8.470856, 0.0, 0.0], [0.0, 8.470856, 0.0], [0.0, -1.976533, 22.169873]], "positions": [[0.744668, 6.618903, 17.43741], [2.151874, 0.444244, 16.840533], [0.738939, 1.810693, 18.736879], [2.145171, 4.236029, 18.358718], [0.728358, -2.378129, 19.994177], [2.13797, 0.033269, 20.41295], [0.72635, 2.45095, 21.277167], [2.128179, 4.747957, 21.918548], [0.721103, 0.645772, 0.350827], [2.145874, 2.961979, 0.978484], [0.725879, 5.327891, 1.726254], [2.111778, 7.712529, 2.41126], [0.756143, 1.583439, 2.968533], [2.147352, 3.888119, 3.619795], [0.660409, 6.252138, 4.349338], [0.780725, 2.508584, 5.590798], [0.747512, 2.852838, 16.220243], [2.16469, 5.159055, 15.572686], [0.754232, -0.955507, 14.832252], [2.156271, 1.410677, 14.228358], [0.75759, 3.756047, 13.581216], [2.177435, 6.09428, 12.887716], [0.748406, 0.003671, 12.242601], [2.161764, 2.359319, 11.557758], [0.785322, 4.690423, 10.946965], [2.145236, 7.103638, 10.241419], [0.727292, 0.970234, 9.608832], [2.214537, 3.158026, 8.642125], [0.706588, 5.633884, 8.405981], [2.102836, 8.216253, 6.710924], [-0.93661, 1.196847, 7.390405], [2.117148, 4.826734, 6.226095], [3.568274, 6.623026, 17.447609], [4.975338, 0.444026, 16.844488], [3.554623, 1.805879, 18.732745], [4.959005, 4.221962, 18.388988], [3.536714, -2.375196, 20.01182], [4.952817, 0.032618, 20.417941], [3.535658, 2.463163, 21.260624], [4.952064, 4.741203, 21.894027], [3.538387, 0.640882, 0.396924], [4.92805, 2.96217, 0.984915], [3.534152, 5.348351, 1.715044], [4.956877, 7.691907, 2.348714], [3.527531, 1.519794, 3.126873], [4.921407, 3.918665, 3.618277], [3.543466, 6.306037, 4.292791], [5.049021, 0.088101, 5.098846], [3.566197, 2.848474, 16.215033], [4.977006, 5.152549, 15.592858], [3.563835, -0.945333, 14.840264], [4.974989, 1.413112, 14.236138], [3.565458, 3.749129, 13.5773], [4.971574, 6.083023, 12.941913], [3.560226, 0.01362, 12.233582], [4.972438, 2.361051, 11.586739], [3.579911, 4.617571, 10.872307], [4.962429, 7.029152, 10.366797], [3.592977, 0.955915, 9.590283], [5.066261, 2.946755, 8.259958], [3.542354, 5.625152, 8.402345], [5.184787, 7.990038, 7.803246], [3.549394, 2.583272, 5.764986], [4.945045, 4.932791, 6.218071], [6.391511, 6.616487, 17.441647], [7.801276, 0.437635, 16.850261], [6.382011, 1.80157, 18.738882], [7.790409, 4.227791, 18.368749], [6.363765, -2.373532, 19.992912], [7.784836, 0.034357, 20.41751], [6.357791, 2.448287, 21.271197], [7.780637, 4.729312, 21.867227], [6.361518, 0.645593, 0.344708], [7.783084, 2.966829, 0.987141], [6.360276, 5.318551, 1.701853], [7.777716, 7.671931, 2.281025], [6.327585, 1.5778, 2.946447], [7.772159, 3.89262, 3.64203], [6.386458, 6.249267, 4.304077], [7.80065, 0.25568, 4.796376], [6.389273, 2.848693, 16.232715], [7.812026, 5.158012, 15.570921], [6.392928, -0.956519, 14.853618], [7.809572, 1.407621, 14.258581], [6.393659, 3.748578, 13.606819], [7.816581, 6.096681, 12.906726], [6.394447, -0.010791, 12.301129], [7.826026, 2.35811, 11.636053], [6.386898, 4.655002, 11.009895], [7.789476, 7.074796, 10.273874], [6.381118, 0.953492, 9.767961], [7.83466, 3.32215, 9.007272], [6.278251, 5.499782, 8.513544], [7.434737, 7.072789, 6.760906], [6.224416, 2.537673, 5.547747], [7.760059, 4.526096, 6.356194]]}}, {"cell": "Σ9(221) tilt boundary with one Ba", "site": "in place of one Al, with the grains slid, 14 neighbours at 3.16–3.47 Å and the next at 4.06", "energy_from_the_grain_eV": -2.759, "k_mesh": [6, 6, 2], "energy_eV": -57297.619871328265, "stress_GPa": [[-0.8272, -0.1809, -0.2506], [-0.1809, -1.2724, 0.1036], [-0.2506, 0.1036, -2.5116]], "total_site_moment_bohr_magnetons": 0.0, "start_made_by": "relaxation in the learned potential PET-OMat", "start_angstrom": {"symbols": ["Al", "Al", "Al", "Al", "Al", "Ba", "Al", "Al", "Al", "Al", "Al", "Al", "Al", "Al", "Al", "Al", "Al", "Al", "Al", "Al", "Al", "Al", "Al", "Al", "Al", "Al", "Al", "Al", "Al", "Al", "Al", "Al", "Al", "Al", "Al", "Al", "Al", "Al", "Al", "Al", "Al", "Al", "Al", "Al", "Al", "Al", "Al", "Al", "Al", "Al", "Al", "Al", "Al", "Al", "Al", "Al", "Al", "Al", "Al", "Al", "Al", "Al", "Al", "Al", "Al", "Al", "Al", "Al", "Al", "Al", "Al", "Al", "Al", "Al", "Al", "Al", "Al", "Al", "Al", "Al", "Al", "Al", "Al", "Al", "Al", "Al", "Al", "Al", "Al", "Al", "Al", "Al", "Al", "Al", "Al", "Al"], "cell": [[8.470856, 0.0, 0.0], [0.0, 8.470856, 0.0], [0.0, -1.976533, 22.169873]], "positions": [[0.584936, 6.777695, 17.418043], [1.990748, 0.640799, 16.732413], [0.485899, 2.074375, 18.718918], [1.894074, 4.435646, 17.944588], [0.521473, -2.948765, 20.026004], [2.329719, -0.27093, 20.023393], [0.852478, 2.46311, 21.366791], [2.179814, 4.698854, 22.176896], [0.787837, 0.474028, 0.526952], [2.256431, 2.857862, 1.064233], [0.823536, 5.179098, 1.944993], [2.225449, 7.530533, 2.555818], [0.833492, 1.497131, 3.088352], [2.254699, 3.741143, 3.791705], [0.773468, 6.20471, 4.735198], [2.208748, 0.16555, 5.031183], [0.57058, 2.953046, 16.021004], [2.001792, 5.3329, 15.352678], [0.60206, -0.793618, 14.767145], [2.017926, 1.542702, 14.088947], [0.614675, 3.905695, 13.433151], [2.031521, 6.250396, 12.774359], [0.632531, 0.148953, 12.12205], [2.047901, 2.493846, 11.46274], [0.64425, 4.823572, 10.782648], [2.063943, 7.191296, 10.204797], [0.659591, 1.088699, 9.4665], [2.078685, 3.380349, 8.818514], [0.67578, 5.807808, 8.195962], [2.071333, 8.09938, 7.595766], [0.712033, 1.98562, 6.6719], [2.11854, 4.408745, 6.318435], [3.466785, 6.667896, 17.318408], [4.749256, 0.595935, 16.809812], [3.400587, 2.368457, 18.664776], [4.977799, 4.374554, 17.907421], [3.5499, -3.414488, 19.964974], [5.421752, -0.003065, 20.772208], [3.723922, 2.419452, 21.339656], [5.069667, 4.58865, 22.186315], [3.723585, 0.47746, 0.54186], [5.100953, 2.906843, 1.131774], [3.639846, 5.190794, 1.937798], [5.058917, 7.532807, 2.542048], [3.651683, 1.502081, 3.090547], [5.074146, 3.750735, 3.821046], [3.596022, 6.198616, 4.72201], [5.030279, 0.164023, 5.022401], [3.417408, 2.991166, 15.993186], [4.861679, 5.334699, 15.340946], [3.426737, -0.802964, 14.7251], [4.837802, 1.532639, 14.09532], [3.443812, 3.907181, 13.420221], [4.863269, 6.250155, 12.766694], [3.453816, 0.156753, 12.116524], [4.876771, 2.490905, 11.469514], [3.470709, 4.824529, 10.782284], [4.888406, 7.19291, 10.200496], [3.483335, 1.089888, 9.464969], [4.903795, 3.378133, 8.822627], [3.498063, 5.810564, 8.200107], [4.896762, 8.099633, 7.591559], [3.534819, 1.981893, 6.674822], [4.938049, 4.409188, 6.329608], [6.237523, 6.788529, 17.412081], [7.600216, 0.621928, 16.727173], [6.1461, 1.938775, 18.753806], [7.610432, 4.301043, 18.069767], [6.21339, -2.685949, 20.037], [7.644243, -0.388977, 19.453269], [6.566197, 2.395705, 21.359445], [7.80719, 4.619494, 22.192353], [6.515307, 0.463251, 0.555028], [7.91429, 2.831017, 0.995777], [6.482466, 5.175189, 1.97569], [7.879155, 7.528343, 2.568068], [6.482372, 1.511923, 3.091511], [7.915284, 3.736388, 3.79927], [6.418176, 6.20715, 4.744921], [7.857824, 0.167328, 5.037197], [6.249923, 2.926528, 16.002636], [7.660856, 5.343025, 15.444136], [6.245092, -0.789229, 14.76493], [7.666695, 1.535481, 14.069276], [6.277884, 3.906164, 13.427905], [7.683818, 6.247958, 12.800799], [6.278584, 0.146091, 12.117436], [7.697552, 2.490505, 11.459895], [6.296939, 4.82468, 10.782787], [7.713174, 7.187292, 10.211458], [6.306849, 1.088671, 9.466265], [7.725631, 3.378912, 8.814193], [6.32425, 5.80996, 8.198229], [7.719945, 8.098339, 7.601482], [6.358016, 1.981771, 6.665505], [7.763548, 4.406398, 6.316785]]}, "relaxed_by_dft_angstrom": {"symbols": ["Al", "Al", "Al", "Al", "Al", "Ba", "Al", "Al", "Al", "Al", "Al", "Al", "Al", "Al", "Al", "Al", "Al", "Al", "Al", "Al", "Al", "Al", "Al", "Al", "Al", "Al", "Al", "Al", "Al", "Al", "Al", "Al", "Al", "Al", "Al", "Al", "Al", "Al", "Al", "Al", "Al", "Al", "Al", "Al", "Al", "Al", "Al", "Al", "Al", "Al", "Al", "Al", "Al", "Al", "Al", "Al", "Al", "Al", "Al", "Al", "Al", "Al", "Al", "Al", "Al", "Al", "Al", "Al", "Al", "Al", "Al", "Al", "Al", "Al", "Al", "Al", "Al", "Al", "Al", "Al", "Al", "Al", "Al", "Al", "Al", "Al", "Al", "Al", "Al", "Al", "Al", "Al", "Al", "Al", "Al", "Al"], "cell": [[8.470856, 0.0, 0.0], [0.0, 8.470856, 0.0], [0.0, -1.976533, 22.169873]], "positions": [[0.612844, 6.758098, 17.386034], [2.003592, 0.62923, 16.767492], [0.540229, 2.071781, 18.708122], [1.923261, 4.439567, 17.93272], [0.533383, -2.912129, 20.010015], [2.40681, -0.316369, 20.004029], [0.844415, 2.450607, 21.371148], [2.16866, 4.70443, 22.173479], [0.793809, 0.499212, 0.537666], [2.240636, 2.869373, 1.059502], [0.814675, 5.203819, 1.944962], [2.218325, 7.547088, 2.564717], [0.824665, 1.488015, 3.111088], [2.244917, 3.736347, 3.770835], [0.77802, 6.214393, 4.689486], [2.200979, 0.181623, 5.04852], [0.582986, 2.942996, 16.033685], [2.004936, 5.311785, 15.36001], [0.608328, -0.791769, 14.764377], [2.020622, 1.53851, 14.096166], [0.615662, 3.897908, 13.418081], [2.032078, 6.249305, 12.778949], [0.629362, 0.136858, 12.120347], [2.041753, 2.477424, 11.456762], [0.637677, 4.830608, 10.789073], [2.056128, 7.184969, 10.190998], [0.648952, 1.074778, 9.467101], [2.071685, 3.386003, 8.831534], [0.665282, 5.787695, 8.179721], [2.055895, 8.079898, 7.59308], [0.699288, 1.997272, 6.719047], [2.108983, 4.399833, 6.30661], [3.467262, 6.662329, 17.288761], [4.768744, 0.600431, 16.831275], [3.430679, 2.367985, 18.682591], [4.969358, 4.393601, 17.891982], [3.552122, -3.493416, 19.984854], [5.502657, 0.038958, 20.760323], [3.704939, 2.436721, 21.365979], [5.063478, 4.621097, 22.188776], [3.701489, 0.492203, 0.587859], [5.062117, 2.903857, 1.115084], [3.634007, 5.213324, 1.947661], [5.05201, 7.543169, 2.563126], [3.641424, 1.493248, 3.128647], [5.066755, 3.746818, 3.795596], [3.597698, 6.206208, 4.681088], [5.026856, 0.17927, 5.042877], [3.423853, 2.975051, 16.004769], [4.8584, 5.309482, 15.345668], [3.43064, -0.79635, 14.726843], [4.843677, 1.530696, 14.104265], [3.442209, 3.895254, 13.405058], [4.859667, 6.250905, 12.773468], [3.449813, 0.146991, 12.113356], [4.870833, 2.474207, 11.463601], [3.464809, 4.832289, 10.788431], [4.880332, 7.187058, 10.187035], [3.474714, 1.076869, 9.464433], [4.896851, 3.383301, 8.833893], [3.485692, 5.789631, 8.184146], [4.879663, 8.080463, 7.590803], [3.523462, 1.997497, 6.713168], [4.929307, 4.402255, 6.315628], [6.245821, 6.776116, 17.393737], [7.62515, 0.615183, 16.752427], [6.188527, 1.962974, 18.758835], [7.62809, 4.315926, 18.057951], [6.201018, -2.632118, 20.042276], [7.694459, -0.403266, 19.368328], [6.545456, 2.441175, 21.390924], [7.822853, 4.644075, 22.16954], [6.503064, 0.482938, 0.566891], [7.895777, 2.846783, 1.005698], [6.473265, 5.203185, 1.969123], [7.876888, 7.542996, 2.569621], [6.472029, 1.494134, 3.118147], [7.906319, 3.733125, 3.769715], [6.425853, 6.210923, 4.687775], [7.855451, 0.186769, 5.051269], [6.25353, 2.921713, 16.024445], [7.665305, 5.317665, 15.440774], [6.247457, -0.785463, 14.760334], [7.670821, 1.534874, 14.083407], [6.276207, 3.89283, 13.420183], [7.681457, 6.249964, 12.804151], [6.274331, 0.135442, 12.116758], [7.691979, 2.473001, 11.456358], [6.291274, 4.830254, 10.789767], [7.705086, 7.181405, 10.196387], [6.299481, 1.074599, 9.465709], [7.717811, 3.382759, 8.828558], [6.311754, 5.790389, 8.186805], [7.701865, 8.079229, 7.596967], [6.346516, 1.993183, 6.702972], [7.755951, 4.398612, 6.302953]]}}, {"cell": "Σ9(221) tilt boundary with one Ba", "site": "in place of one Al, 0.6 Å from site 5, with like sites only 2.82 Å apart, 14 neighbours at 3.06–3.51 Å and the next at 4.01", "energy_from_the_grain_eV": -2.471, "k_mesh": [6, 6, 2], "energy_eV": -57297.436014859886, "stress_GPa": [[-1.0293, -0.0, -0.0], [-0.0, -1.1056, 0.0574], [-0.0, 0.0574, -1.9894]], "total_site_moment_bohr_magnetons": 0.0, "start_made_by": "relaxation in the learned potential PET-OMat", "start_angstrom": {"symbols": ["Al", "Al", "Al", "Al", "Al", "Al", "Al", "Al", "Al", "Al", "Al", "Al", "Al", "Al", "Al", "Al", "Al", "Al", "Al", "Al", "Al", "Al", "Al", "Al", "Al", "Al", "Al", "Al", "Al", "Al", "Al", "Al", "Al", "Al", "Al", "Al", "Al", "Al", "Al", "Al", "Al", "Al", "Al", "Al", "Al", "Al", "Ba", "Al", "Al", "Al", "Al", "Al", "Al", "Al", "Al", "Al", "Al", "Al", "Al", "Al", "Al", "Al", "Al", "Al", "Al", "Al", "Al", "Al", "Al", "Al", "Al", "Al", "Al", "Al", "Al", "Al", "Al", "Al", "Al", "Al", "Al", "Al", "Al", "Al", "Al", "Al", "Al", "Al", "Al", "Al", "Al", "Al", "Al", "Al", "Al", "Al"], "cell": [[8.470856, 0.0, 0.0], [0.0, 8.470856, 0.0], [0.0, -1.976533, 22.169873]], "positions": [[0.700415, 6.631344, 17.389242], [2.107372, 0.439302, 16.729796], [0.698957, 1.82101, 18.656844], [2.11121, 4.240311, 18.318308], [0.67918, -2.415206, 19.94585], [2.099203, 0.064768, 20.30823], [0.688814, 2.562757, 21.196988], [2.111829, 4.779998, 21.856325], [0.671933, 0.685361, 0.247933], [2.102275, 3.021314, 0.85011], [0.718227, 5.379459, 1.855463], [2.035547, 7.769575, 2.216834], [0.639046, 1.660397, 2.754307], [2.094834, 3.753614, 3.598796], [0.543389, 6.715116, 5.399481], [1.993215, 0.839913, 4.947362], [0.69797, 2.870013, 16.131504], [2.108581, 5.183187, 15.492173], [0.697915, -0.950482, 14.755918], [2.109073, 1.419415, 14.164918], [0.697401, 3.769245, 13.505687], [2.11186, 6.099619, 12.822085], [0.699766, -0.009312, 12.166787], [2.112923, 2.344479, 11.539308], [0.705362, 4.706819, 10.861945], [2.114858, 7.036625, 10.163909], [0.698547, 0.909529, 9.566694], [2.113779, 3.27081, 8.941415], [0.711426, 5.621014, 8.162729], [2.074108, 7.952616, 7.487813], [0.645046, 1.878607, 7.046833], [2.043683, 4.010584, 6.266451], [3.521543, 6.630558, 17.376183], [4.935715, 0.439302, 16.729796], [3.521543, 1.811702, 18.641792], [4.931877, 4.240311, 18.318308], [3.521543, -2.378352, 19.929174], [4.943883, 0.064768, 20.30823], [3.521543, 2.530843, 21.174443], [4.931257, 4.779998, 21.856325], [3.521543, 0.703919, 0.224516], [4.940812, 3.021314, 0.85011], [3.521543, 5.330289, 1.69136], [5.007539, 7.769575, 2.216834], [3.521543, 1.545972, 2.790274], [4.948253, 3.753614, 3.598796], [3.521543, 6.433569, 4.837359], [5.049872, 0.839913, 4.947362], [3.521543, 2.871529, 16.126362], [4.934506, 5.183187, 15.492173], [3.521543, -0.948394, 14.751947], [4.934013, 1.419415, 14.164918], [3.521543, 3.769691, 13.502232], [4.931227, 6.099619, 12.822085], [3.521543, -0.008973, 12.162886], [4.930163, 2.344479, 11.539308], [3.521543, 4.707733, 10.846184], [4.928228, 7.036625, 10.163909], [3.521543, 0.907156, 9.556253], [4.929308, 3.27081, 8.941415], [3.521543, 5.602599, 8.130383], [4.968978, 7.952616, 7.487813], [3.521543, 1.7921, 7.009589], [4.999404, 4.010584, 6.266451], [6.342672, 6.631344, 17.389242], [7.756971, 0.438369, 16.737255], [6.344129, 1.82101, 18.656844], [7.756971, 4.239234, 18.307918], [6.363907, -2.415206, 19.94585], [7.756971, 0.061549, 20.288912], [6.354273, 2.562757, 21.196988], [7.756971, 4.797392, 22.008149], [6.371154, 0.685361, 0.247933], [7.756971, 3.057506, 0.854797], [6.324859, 5.379459, 1.855463], [7.756971, 7.634324, 2.620545], [6.404041, 1.660397, 2.754307], [7.756971, 3.949794, 3.658875], [6.499698, 6.715116, 5.399481], [7.756971, 0.738584, 4.971282], [6.345116, 2.870013, 16.131504], [7.756971, 5.184418, 15.495033], [6.345172, -0.950482, 14.755918], [7.756971, 1.417033, 14.167204], [6.345686, 3.769245, 13.505687], [7.756971, 6.099041, 12.830427], [6.34332, -0.009312, 12.166787], [7.756971, 2.344224, 11.542974], [6.337724, 4.706819, 10.861945], [7.756971, 7.023511, 10.183565], [6.344539, 0.909529, 9.566694], [7.756971, 3.305708, 8.960236], [6.331661, 5.621014, 8.162729], [7.756971, 7.950721, 7.565267], [6.398041, 1.878607, 7.046833], [7.756971, 4.235096, 6.265687]]}, "relaxed_by_dft_angstrom": {"symbols": ["Al", "Al", "Al", "Al", "Al", "Al", "Al", "Al", "Al", "Al", "Al", "Al", "Al", "Al", "Al", "Al", "Al", "Al", "Al", "Al", "Al", "Al", "Al", "Al", "Al", "Al", "Al", "Al", "Al", "Al", "Al", "Al", "Al", "Al", "Al", "Al", "Al", "Al", "Al", "Al", "Al", "Al", "Al", "Al", "Al", "Al", "Ba", "Al", "Al", "Al", "Al", "Al", "Al", "Al", "Al", "Al", "Al", "Al", "Al", "Al", "Al", "Al", "Al", "Al", "Al", "Al", "Al", "Al", "Al", "Al", "Al", "Al", "Al", "Al", "Al", "Al", "Al", "Al", "Al", "Al", "Al", "Al", "Al", "Al", "Al", "Al", "Al", "Al", "Al", "Al", "Al", "Al", "Al", "Al", "Al", "Al"], "cell": [[8.470856, 0.0, 0.0], [0.0, 8.470856, 0.0], [0.0, -1.976533, 22.169873]], "positions": [[0.701351, 6.628643, 17.376655], [2.10844, 0.452901, 16.786714], [0.700952, 1.849375, 18.679492], [2.110312, 4.24818, 18.244497], [0.68018, -2.427437, 19.938078], [2.101545, 0.037126, 20.302721], [0.692963, 2.54237, 21.227172], [2.110405, 4.767841, 21.836041], [0.674922, 0.67888, 0.254416], [2.106414, 3.005296, 0.845265], [0.731735, 5.364863, 1.834216], [2.045759, 7.756693, 2.185303], [0.6482, 1.616945, 2.788192], [2.104781, 3.710564, 3.595344], [0.561903, 6.681503, 5.468582], [1.999169, 0.830282, 4.959867], [0.697811, 2.856432, 16.136802], [2.108201, 5.1653, 15.489664], [0.697409, -0.941841, 14.772655], [2.10912, 1.410608, 14.169938], [0.698124, 3.767518, 13.498744], [2.112234, 6.110026, 12.83195], [0.700505, -0.004254, 12.167841], [2.115489, 2.342605, 11.537351], [0.703528, 4.711577, 10.869909], [2.114106, 7.049177, 10.168919], [0.707031, 0.932603, 9.556445], [2.112514, 3.306697, 8.935946], [0.709425, 5.646601, 8.195267], [2.09792, 7.97519, 7.493414], [0.656947, 1.91664, 7.005659], [2.045423, 4.096168, 6.271157], [3.521543, 6.628515, 17.361029], [4.934647, 0.452901, 16.786714], [3.521543, 1.837726, 18.657288], [4.932774, 4.24818, 18.244497], [3.521543, -2.396186, 19.912318], [4.941541, 0.037126, 20.302721], [3.521543, 2.515385, 21.189309], [4.932682, 4.767841, 21.836041], [3.521543, 0.688363, 0.224151], [4.936672, 3.005296, 0.845265], [3.521543, 5.321034, 1.675378], [4.997327, 7.756693, 2.185303], [3.521543, 1.506812, 2.814968], [4.938305, 3.710564, 3.595344], [3.521543, 6.450167, 4.730235], [5.043918, 0.830282, 4.959867], [3.521543, 2.857187, 16.130935], [4.934886, 5.1653, 15.489664], [3.521543, -0.93896, 14.764937], [4.933967, 1.410608, 14.169938], [3.521543, 3.768294, 13.495676], [4.930852, 6.110026, 12.83195], [3.521543, -0.00508, 12.160474], [4.927598, 2.342605, 11.537351], [3.521543, 4.717331, 10.854248], [4.92898, 7.049177, 10.168919], [3.521543, 0.925099, 9.536297], [4.930572, 3.306697, 8.935946], [3.521543, 5.63872, 8.141207], [4.945166, 7.97519, 7.493414], [3.521543, 1.853361, 6.980626], [4.997663, 4.096168, 6.271157], [6.341735, 6.628643, 17.376655], [7.756971, 0.453562, 16.796139], [6.342134, 1.849375, 18.679492], [7.756971, 4.248157, 18.251045], [6.362906, -2.427437, 19.938078], [7.756971, 0.041727, 20.296402], [6.350123, 2.54237, 21.227172], [7.756971, 4.79183, 21.99356], [6.368164, 0.67888, 0.254416], [7.756971, 3.038766, 0.854355], [6.311351, 5.364863, 1.834216], [7.756971, 7.610297, 2.58866], [6.394886, 1.616945, 2.788192], [7.756971, 3.896694, 3.628893], [6.481184, 6.681503, 5.468582], [7.756971, 0.668148, 4.969509], [6.345275, 2.856432, 16.136802], [7.756971, 5.166287, 15.494472], [6.345678, -0.941841, 14.772655], [7.756971, 1.407948, 14.172079], [6.344962, 3.767518, 13.498744], [7.756971, 6.110156, 12.840346], [6.342581, -0.004254, 12.167841], [7.756971, 2.345158, 11.533091], [6.339558, 4.711577, 10.869909], [7.756971, 7.034682, 10.203], [6.336055, 0.932603, 9.556445], [7.756971, 3.323814, 8.953062], [6.333662, 5.646601, 8.195267], [7.756971, 7.977971, 7.591669], [6.386139, 1.91664, 7.005659], [7.756971, 4.248945, 6.261347]]}}, {"cell": "clean Σ5(100) twist boundary", "dft_version": "0.2.0", "k_mesh": [6, 6, 3], "energy_eV": -54036.166328164334, "stress_GPa": [[-0.0822, -0.0, -0.0], [-0.0, -0.0822, -0.0], [-0.0, -0.0, 0.0607]], "total_site_moment_bohr_magnetons": 0.0, "start_made_by": "relaxation in the learned potential PET-OMat", "start_angstrom": {"symbols": ["Al", "Al", "Al", "Al", "Al", "Al", "Al", "Al", "Al", "Al", "Al", "Al", "Al", "Al", "Al", "Al", "Al", "Al", "Al", "Al", "Al", "Al", "Al", "Al", "Al", "Al", "Al", "Al", "Al", "Al", "Al", "Al", "Al", "Al", "Al", "Al", "Al", "Al", "Al", "Al", "Al", "Al", "Al", "Al", "Al", "Al", "Al", "Al", "Al", "Al", "Al", "Al", "Al", "Al", "Al", "Al", "Al", "Al", "Al", "Al", "Al", "Al", "Al", "Al", "Al", "Al", "Al", "Al", "Al", "Al", "Al", "Al", "Al", "Al", "Al", "Al", "Al", "Al", "Al", "Al", "Al", "Al", "Al", "Al", "Al", "Al", "Al", "Al", "Al", "Al", "Al", "Al", "Al", "Al", "Al", "Al", "Al", "Al", "Al", "Al"], "cell": [[8.470856, -2.823619, 0.0], [2.823619, 8.470856, 0.0], [0.0, 0.0, 20.58118]], "positions": [[8.517348, 2.844556, 16.66995], [2.781932, 2.82742, 16.66995], [2.834589, 5.615518, 16.66995], [8.473259, -2.81125, 16.311256], [8.464691, 0.056458, 16.66995], [9.920621, 4.264508, 18.564726], [4.254542, 4.212245, 18.564726], [7.044739, 1.459731, 18.564726], [1.37866, 1.407468, 18.564726], [9.885069, 1.424179, 18.669781], [8.473259, -2.81125, 0.010575], [8.441166, 0.01329, 0.010575], [8.47418, 2.868081, 0.010575], [2.8251, 2.803895, 0.010575], [2.858114, 5.658686, 0.010575], [1.37866, 1.407468, 2.037605], [9.885069, 1.424179, 1.93255], [9.920621, 4.264508, 2.037605], [4.254542, 4.212245, 2.037605], [7.044739, 1.459731, 2.037605], [2.781932, 2.82742, 3.932381], [2.834589, 5.615518, 3.932381], [5.64964, 2.835988, 4.291075], [8.464691, 0.056458, 3.932381], [8.517348, 2.844556, 3.932381], [3.141691, 6.536823, 14.222971], [8.15759, -0.864847, 14.222971], [7.596043, 3.151658, 14.222971], [9.885069, 1.424179, 14.581665], [3.703238, 2.520319, 14.222971], [7.943236, 1.160232, 12.328196], [1.678159, 2.305965, 12.328196], [9.621122, 3.366012, 12.328196], [3.356045, 4.511744, 12.328196], [5.64964, 2.835988, 12.22314], [9.885069, 1.424179, 10.301166], [3.654588, 2.527399, 10.301166], [3.13461, 6.488174, 10.301166], [8.16467, -0.816198, 10.301166], [7.644692, 3.144577, 10.301166], [3.356045, 4.511744, 8.274135], [8.473259, -2.81125, 8.379191], [7.943236, 1.160232, 8.274135], [1.678159, 2.305965, 8.274135], [9.621122, 3.366012, 8.274135], [8.15759, -0.864847, 6.37936], [7.596043, 3.151658, 6.37936], [9.885069, 1.424179, 6.020666], [3.703238, 2.520319, 6.37936], [3.141691, 6.536823, 6.37936], [2.870111, 0.020937, 16.66995], [8.42917, 5.651039, 16.66995], [5.658208, -0.03172, 16.66995], [5.64964, 2.835988, 16.311256], [5.641073, 5.703696, 16.66995], [4.273384, 1.44089, 18.564726], [7.078161, -1.434993, 18.564726], [4.22112, 7.106969, 18.564726], [7.025897, 4.231086, 18.564726], [4.237831, -1.39944, 18.669781], [5.64964, 2.835988, 0.010575], [5.617548, 5.660528, 0.010575], [2.826943, 0.044462, 0.010575], [8.472338, 5.627514, 0.010575], [5.681733, 0.011448, 0.010575], [7.025897, 4.231086, 2.037605], [4.237831, -1.39944, 1.93255], [4.273384, 1.44089, 2.037605], [7.078161, -1.434993, 2.037605], [4.22112, 7.106969, 2.037605], [8.42917, 5.651039, 3.932381], [5.658208, -0.03172, 3.932381], [0.002403, 0.012369, 4.291075], [5.641073, 5.703696, 3.932381], [2.870111, 0.020937, 3.932381], [5.96531, 0.889586, 14.222971], [5.333971, 4.782391, 14.222971], [1.948805, 0.328039, 14.222971], [4.237831, -1.39944, 14.581665], [9.350475, 5.343937, 14.222971], [5.119617, 6.80747, 12.328196], [7.325396, 5.129583, 12.328196], [3.973885, 0.542393, 12.328196], [6.179664, -1.135494, 12.328196], [0.002403, 0.012369, 12.22314], [4.237831, -1.39944, 10.301166], [9.301826, 5.351018, 10.301166], [5.958229, 0.840936, 10.301166], [5.341052, 4.83104, 10.301166], [1.997455, 0.320958, 10.301166], [6.179664, -1.135494, 8.274135], [5.64964, 2.835988, 8.379191], [5.119617, 6.80747, 8.274135], [7.325396, 5.129583, 8.274135], [3.973885, 0.542393, 8.274135], [5.333971, 4.782391, 6.37936], [1.948805, 0.328039, 6.37936], [4.237831, -1.39944, 6.020666], [9.350475, 5.343937, 6.37936], [5.96531, 0.889586, 6.37936]]}, "relaxed_by_dft_angstrom": {"symbols": ["Al", "Al", "Al", "Al", "Al", "Al", "Al", "Al", "Al", "Al", "Al", "Al", "Al", "Al", "Al", "Al", "Al", "Al", "Al", "Al", "Al", "Al", "Al", "Al", "Al", "Al", "Al", "Al", "Al", "Al", "Al", "Al", "Al", "Al", "Al", "Al", "Al", "Al", "Al", "Al", "Al", "Al", "Al", "Al", "Al", "Al", "Al", "Al", "Al", "Al", "Al", "Al", "Al", "Al", "Al", "Al", "Al", "Al", "Al", "Al", "Al", "Al", "Al", "Al", "Al", "Al", "Al", "Al", "Al", "Al", "Al", "Al", "Al", "Al", "Al", "Al", "Al", "Al", "Al", "Al", "Al", "Al", "Al", "Al", "Al", "Al", "Al", "Al", "Al", "Al", "Al", "Al", "Al", "Al", "Al", "Al", "Al", "Al", "Al", "Al"], "cell": [[8.470856, -2.823619, 0.0], [2.823619, 8.470856, 0.0], [0.0, 0.0, 20.58118]], "positions": [[8.516892, 2.835387, 16.662314], [2.782389, 2.836589, 16.662314], [2.825421, 5.615974, 16.662314], [8.473259, -2.811249, 16.359196], [8.47386, 0.056002, 16.662314], [9.909725, 4.260943, 18.573908], [4.250977, 4.223141, 18.573908], [7.048304, 1.448835, 18.573908], [1.389556, 1.411033, 18.573908], [9.885068, 1.424179, 18.658242], [8.473259, -2.811249, 0.010576], [8.453695, 0.012795, 0.010576], [8.473685, 2.855552, 0.010576], [2.825596, 2.816424, 0.010576], [2.845586, 5.659181, 0.010576], [1.389556, 1.411033, 2.028423], [9.885068, 1.424179, 1.944089], [9.909725, 4.260943, 2.028423], [4.250977, 4.223141, 2.028423], [7.048304, 1.448835, 2.028423], [2.782389, 2.836589, 3.940017], [2.825421, 5.615974, 3.940017], [5.64964, 2.835988, 4.243135], [8.47386, 0.056002, 3.940017], [8.516892, 2.835387, 3.940017], [3.134082, 6.541959, 14.230607], [8.165199, -0.869983, 14.230607], [7.590907, 3.144048, 14.230607], [9.885068, 1.424179, 14.533725], [3.708374, 2.527928, 14.230607], [7.933846, 1.153654, 12.319013], [1.684737, 2.296575, 12.319013], [9.614544, 3.375401, 12.319013], [3.365435, 4.518322, 12.319013], [5.64964, 2.835988, 12.234679], [9.885068, 1.424179, 10.301166], [3.66171, 2.53772, 10.301166], [3.12429, 6.495295, 10.301166], [8.174991, -0.823319, 10.301166], [7.637571, 3.134256, 10.301166], [3.365435, 4.518322, 8.283318], [8.473259, -2.811249, 8.367652], [7.933846, 1.153654, 8.283318], [1.684737, 2.296575, 8.283318], [9.614544, 3.375401, 8.283318], [8.165199, -0.869983, 6.371724], [7.590907, 3.144048, 6.371724], [9.885068, 1.424179, 6.068606], [3.708374, 2.527928, 6.371724], [3.134082, 6.541959, 6.371724], [2.869654, 0.011768, 16.662314], [8.429627, 5.660208, 16.662314], [5.649039, -0.031263, 16.662314], [5.64964, 2.835988, 16.359196], [5.650242, 5.703239, 16.662314], [4.262487, 1.437325, 18.573908], [7.074596, -1.424096, 18.573908], [4.224685, 7.096072, 18.573908], [7.036793, 4.234651, 18.573908], [4.237831, -1.39944, 18.658242], [5.64964, 2.835988, 0.010576], [5.630077, 5.660033, 0.010576], [2.826447, 0.031933, 0.010576], [8.472833, 5.640043, 0.010576], [5.669204, 0.011943, 0.010576], [7.036793, 4.234651, 2.028423], [4.237831, -1.39944, 1.944089], [4.262487, 1.437325, 2.028423], [7.074596, -1.424096, 2.028423], [4.224685, 7.096072, 2.028423], [8.429627, 5.660208, 3.940017], [5.649039, -0.031263, 3.940017], [0.002403, 0.01237, 4.243135], [5.650242, 5.703239, 3.940017], [2.869654, 0.011768, 3.940017], [5.957701, 0.894722, 14.230607], [5.34158, 4.777254, 14.230607], [1.943669, 0.32043, 14.230607], [4.237831, -1.39944, 14.533725], [9.355611, 5.351546, 14.230607], [5.110227, 6.800892, 12.319013], [7.331974, 5.120194, 12.319013], [3.967307, 0.551783, 12.319013], [6.189053, -1.128916, 12.319013], [0.002403, 0.01237, 12.234679], [4.237831, -1.39944, 10.301166], [9.308947, 5.361338, 10.301166], [5.947909, 0.848057, 10.301166], [5.351372, 4.823919, 10.301166], [1.990334, 0.310638, 10.301166], [6.189053, -1.128916, 8.283318], [5.64964, 2.835988, 8.367652], [5.110227, 6.800892, 8.283318], [7.331974, 5.120194, 8.283318], [3.967307, 0.551783, 8.283318], [5.34158, 4.777254, 6.371724], [1.943669, 0.32043, 6.371724], [4.237831, -1.39944, 6.068606], [9.355611, 5.351546, 6.371724], [5.957701, 0.894722, 6.371724]]}}, {"cell": "Σ5(100) twist boundary with one Ba", "site": "in place of one Al, with the grains slid, 12 neighbours at 3.07–3.40 Å and the next at 3.66", "energy_from_the_grain_eV": -1.769, "k_mesh": [6, 6, 3], "energy_eV": -59458.85808387207, "stress_GPa": [[-1.6145, -0.0008, 0.0274], [-0.0008, -1.3618, 0.33], [0.0274, 0.33, -2.2579]], "total_site_moment_bohr_magnetons": 0.0, "start_made_by": "relaxation in the learned potential PET-OMat", "start_angstrom": {"symbols": ["Al", "Al", "Al", "Al", "Al", "Al", "Al", "Al", "Al", "Al", "Al", "Al", "Al", "Al", "Al", "Al", "Al", "Al", "Al", "Al", "Al", "Al", "Al", "Al", "Al", "Al", "Al", "Al", "Al", "Al", "Al", "Al", "Al", "Al", "Al", "Al", "Al", "Al", "Al", "Al", "Al", "Al", "Al", "Al", "Al", "Al", "Ba", "Al", "Al", "Al", "Al", "Al", "Al", "Al", "Al", "Al", "Al", "Al", "Al", "Al", "Al", "Al", "Al", "Al", "Al", "Al", "Al", "Al", "Al", "Al", "Al", "Al", "Al", "Al", "Al", "Al", "Al", "Al", "Al", "Al", "Al", "Al", "Al", "Al", "Al", "Al", "Al", "Al", "Al", "Al", "Al", "Al", "Al", "Al", "Al", "Al", "Al", "Al", "Al", "Al"], "cell": [[8.470856, -2.823619, 0.0], [2.823619, 8.470856, 0.0], [0.0, 0.0, 20.58118]], "positions": [[8.710744, 2.372108, 16.696267], [3.10879, 2.322877, 16.694122], [3.117471, 5.143699, 16.345018], [8.728863, -3.225272, 16.693091], [8.82383, -0.416575, 16.649233], [10.182443, 3.761197, 18.560166], [4.516573, 3.84013, 18.542248], [7.312601, 0.945557, 18.547965], [1.690389, 0.98322, 18.635756], [10.201582, 1.003001, 18.542197], [8.740631, -3.230074, -0.072939], [8.751196, -0.393144, -0.059969], [8.727656, 2.392402, -0.019863], [3.156503, 2.39339, -0.09373], [3.137929, 5.228785, -0.064678], [1.705943, 1.013966, 1.874767], [10.202186, 0.972919, 1.810641], [10.2458, 3.832028, 1.859084], [4.485881, 3.842411, 1.951432], [7.290056, 0.957041, 1.973715], [2.912088, 2.540314, 3.886964], [3.18797, 5.354383, 3.926706], [5.555461, 2.182745, 3.870308], [8.748605, -0.40327, 3.917615], [8.958255, 2.331206, 3.673347], [2.797085, 6.975337, 14.289195], [7.865962, -0.337474, 14.256077], [7.360809, 3.657846, 14.615586], [9.628231, 1.842906, 14.274117], [3.440211, 3.105282, 14.268977], [7.588817, 1.643878, 12.413811], [1.433551, 2.69863, 12.395297], [9.295176, 3.847505, 12.42667], [3.102487, 5.022156, 12.28556], [5.398897, 3.353541, 12.414506], [9.588797, 1.845123, 10.436127], [3.387207, 3.00414, 10.406964], [2.837091, 7.016267, 10.389095], [7.970658, -0.397468, 10.430807], [7.342047, 3.590924, 10.471987], [3.023371, 4.993295, 8.463404], [8.245065, -2.291821, 8.284702], [7.593879, 1.540887, 8.596415], [1.542969, 2.689774, 8.30851], [9.350959, 3.904023, 8.5447], [8.031316, -0.149401, 6.458584], [7.375613, 3.462919, 6.078148], [10.17349, 1.465743, 6.00907], [3.838064, 2.725892, 6.343212], [2.451543, 6.988453, 6.244653], [3.067569, -0.453717, 16.688509], [8.749991, 5.142804, 16.697893], [5.941433, -0.50595, 16.34461], [5.911339, 2.417978, 16.699617], [6.00423, 5.224484, 16.65096], [4.550714, 0.926759, 18.55242], [7.321626, -1.81157, 18.541622], [4.492785, 6.585762, 18.532151], [7.335521, 3.802535, 18.656162], [4.554826, -1.839722, 18.54643], [5.927034, 2.39986, -0.025516], [5.955088, 5.22178, -0.013988], [3.093735, -0.483849, -0.080361], [8.757133, 5.215445, -0.016491], [5.933314, -0.448494, -0.042028], [7.261237, 3.780621, 2.081568], [4.553865, -1.82284, 1.957614], [4.474503, 0.940346, 1.843519], [7.372935, -1.814105, 1.930418], [4.562461, 6.680244, 1.932156], [8.872732, 5.212821, 3.845523], [5.973527, -0.543662, 4.017434], [0.364145, -0.341637, 3.853743], [5.937267, 5.422211, 3.935868], [3.162307, -0.243364, 3.910821], [5.601116, 1.336664, 14.294364], [5.045451, 5.332883, 14.257829], [1.716026, 0.831739, 14.606161], [3.98497, -0.959431, 14.262595], [9.101028, 5.918701, 14.272559], [4.789003, 7.312398, 12.392898], [7.093616, 5.546132, 12.403044], [3.617815, 1.05674, 12.40747], [5.919655, -0.623897, 12.293184], [-0.217013, 0.490332, 12.40638], [3.89717, -0.943225, 10.409234], [9.102373, 5.832752, 10.470228], [5.572173, 1.349526, 10.453258], [5.072776, 5.331197, 10.405716], [1.700332, 0.748492, 10.32368], [5.953744, -0.678733, 8.608414], [5.318031, 3.328562, 8.534624], [4.674459, 7.231214, 8.233143], [7.076384, 5.585205, 8.512947], [3.643255, 0.887124, 8.323078], [4.599453, 5.262568, 6.310129], [1.682441, 0.772173, 6.071211], [3.75168, -1.387526, 6.269818], [9.135919, 6.255487, 6.351185], [5.504313, 0.695497, 6.325603]]}, "relaxed_by_dft_angstrom": {"symbols": ["Al", "Al", "Al", "Al", "Al", "Al", "Al", "Al", "Al", "Al", "Al", "Al", "Al", "Al", "Al", "Al", "Al", "Al", "Al", "Al", "Al", "Al", "Al", "Al", "Al", "Al", "Al", "Al", "Al", "Al", "Al", "Al", "Al", "Al", "Al", "Al", "Al", "Al", "Al", "Al", "Al", "Al", "Al", "Al", "Al", "Al", "Ba", "Al", "Al", "Al", "Al", "Al", "Al", "Al", "Al", "Al", "Al", "Al", "Al", "Al", "Al", "Al", "Al", "Al", "Al", "Al", "Al", "Al", "Al", "Al", "Al", "Al", "Al", "Al", "Al", "Al", "Al", "Al", "Al", "Al", "Al", "Al", "Al", "Al", "Al", "Al", "Al", "Al", "Al", "Al", "Al", "Al", "Al", "Al", "Al", "Al", "Al", "Al", "Al", "Al"], "cell": [[8.470856, -2.823619, 0.0], [2.823619, 8.470856, 0.0], [0.0, 0.0, 20.58118]], "positions": [[8.71372, 2.381302, 16.689175], [3.109278, 2.310509, 16.693777], [3.120421, 5.147176, 16.39036], [8.74374, -3.239966, 16.650528], [8.818068, -0.433447, 16.654223], [10.18859, 3.765502, 18.56335], [4.5245, 3.816436, 18.547023], [7.321417, 0.957683, 18.548228], [1.689069, 0.971787, 18.624905], [10.193076, 0.992526, 18.566781], [8.748993, -3.242923, -0.057407], [8.749648, -0.406572, -0.04961], [8.738164, 2.397498, -0.016466], [3.143035, 2.384193, -0.067213], [3.137409, 5.224112, -0.049644], [1.689568, 0.996413, 1.89769], [10.202075, 0.964819, 1.842123], [10.237054, 3.818786, 1.891861], [4.499265, 3.837425, 1.963777], [7.301591, 0.958208, 1.971011], [2.95425, 2.484305, 3.890856], [3.181318, 5.326876, 3.954959], [5.642062, 2.240751, 3.887547], [8.754616, -0.42557, 3.914979], [8.929282, 2.325673, 3.685134], [2.799146, 6.972864, 14.288933], [7.856273, -0.324334, 14.25401], [7.354649, 3.648589, 14.562263], [9.631478, 1.866339, 14.314504], [3.421776, 3.099258, 14.260862], [7.604077, 1.648106, 12.396922], [1.415651, 2.72032, 12.388534], [9.299067, 3.856316, 12.405998], [3.091383, 5.015984, 12.3027], [5.388646, 3.338486, 12.380217], [9.589635, 1.862424, 10.409642], [3.382929, 2.99541, 10.387766], [2.831008, 6.999322, 10.386586], [7.943006, -0.384348, 10.406006], [7.34195, 3.595943, 10.421166], [3.020334, 4.984568, 8.420015], [8.228395, -2.292618, 8.319579], [7.596634, 1.542639, 8.54484], [1.50512, 2.710176, 8.318279], [9.35548, 3.903281, 8.513804], [8.004468, -0.184447, 6.454748], [7.405827, 3.497008, 6.083429], [10.13532, 1.474825, 5.980766], [3.781132, 2.772607, 6.383109], [2.532948, 6.975456, 6.302041], [3.072899, -0.447155, 16.687522], [8.752386, 5.131454, 16.696168], [5.943138, -0.492753, 16.388651], [5.925043, 2.413864, 16.64546], [6.000944, 5.207947, 16.65236], [4.553263, 0.940494, 18.556764], [7.331136, -1.835079, 18.548867], [4.505803, 6.595698, 18.542136], [7.334009, 3.791291, 18.640944], [4.548819, -1.846586, 18.565942], [5.928505, 2.390733, -0.020643], [5.941446, 5.2169, -0.009739], [3.100246, -0.457408, -0.060516], [8.755265, 5.204969, -0.013845], [5.940476, -0.441213, -0.036305], [7.286872, 3.788156, 2.051602], [4.547871, -1.820609, 1.950513], [4.486231, 0.951874, 1.891365], [7.372759, -1.83159, 1.937354], [4.543647, 6.675154, 1.948985], [8.852184, 5.222881, 3.821228], [5.969407, -0.511489, 4.027605], [0.341809, -0.36629, 3.92641], [5.934285, 5.388558, 3.921499], [3.127058, -0.284838, 3.899527], [5.613824, 1.330568, 14.285961], [5.033566, 5.32774, 14.253291], [1.70867, 0.827956, 14.568946], [3.988068, -0.954869, 14.309003], [9.071539, 5.915664, 14.263311], [4.795307, 7.306097, 12.396148], [7.071408, 5.553704, 12.386883], [3.631795, 1.048742, 12.401985], [5.912757, -0.633166, 12.30656], [-0.235248, 0.491626, 12.391239], [3.902713, -0.950823, 10.397911], [9.069476, 5.835801, 10.432597], [5.599398, 1.326505, 10.426313], [5.053608, 5.311199, 10.386027], [1.701162, 0.756512, 10.335211], [5.924295, -0.683961, 8.542461], [5.331508, 3.314969, 8.515907], [4.699123, 7.247836, 8.276159], [7.052617, 5.592049, 8.471877], [3.647566, 0.907957, 8.330989], [4.667815, 5.289313, 6.331411], [1.692916, 0.789699, 6.102321], [3.787293, -1.281256, 6.268545], [9.131369, 6.222159, 6.336309], [5.535639, 0.79605, 6.333156]]}}, {"cell": "Σ5(100) twist boundary with one Ba", "site": "in place of one Al, 0.0 Å from site 2, 12 neighbours at 3.12–3.27 Å and the next at 3.75", "energy_from_the_grain_eV": -1.764, "k_mesh": [6, 6, 3], "energy_eV": -59458.86681116412, "stress_GPa": [[-1.4822, 0.0012, -0.0208], [0.0012, -1.4808, 0.0007], [-0.0208, 0.0007, -2.1952]], "total_site_moment_bohr_magnetons": 0.0, "start_made_by": "relaxation in the learned potential PET-OMat", "start_angstrom": {"symbols": ["Al", "Al", "Al", "Al", "Al", "Al", "Al", "Al", "Al", "Al", "Al", "Al", "Al", "Al", "Al", "Al", "Al", "Al", "Al", "Al", "Al", "Al", "Al", "Al", "Al", "Al", "Al", "Al", "Al", "Al", "Al", "Al", "Al", "Al", "Al", "Al", "Al", "Al", "Al", "Al", "Al", "Al", "Al", "Al", "Al", "Al", "Al", "Al", "Al", "Al", "Al", "Al", "Al", "Al", "Al", "Al", "Al", "Al", "Al", "Al", "Al", "Al", "Al", "Al", "Al", "Al", "Al", "Al", "Al", "Al", "Al", "Al", "Ba", "Al", "Al", "Al", "Al", "Al", "Al", "Al", "Al", "Al", "Al", "Al", "Al", "Al", "Al", "Al", "Al", "Al", "Al", "Al", "Al", "Al", "Al", "Al", "Al", "Al", "Al", "Al"], "cell": [[8.470856, -2.823619, 0.0], [2.823619, 8.470856, 0.0], [0.0, 0.0, 20.58118]], "positions": [[8.527398, 2.832318, 16.618803], [2.769967, 2.845007, 16.618094], [2.836288, 5.602138, 16.614402], [8.473518, -2.807226, 16.329174], [8.458366, 0.076381, 16.61346], [9.921, 4.246939, 18.489979], [4.269337, 4.221714, 18.501053], [7.02286, 1.457531, 18.499614], [1.37302, 1.431892, 18.49054], [9.88191, 1.426361, 18.594402], [8.468575, -2.808079, -0.125814], [8.419483, 0.034549, -0.131361], [8.414235, 2.842998, -0.098256], [2.874457, 2.833767, -0.094758], [2.867325, 5.640577, -0.128708], [1.452981, 1.487883, 1.770304], [9.873478, 1.421809, 1.748331], [9.832727, 4.184701, 1.767074], [4.168745, 4.137342, 2.058459], [7.112783, 1.54163, 2.054859], [2.746193, 2.421172, 4.062225], [2.54592, 5.160284, 4.019205], [5.645602, 2.836658, 4.297296], [8.717545, 0.532223, 4.039496], [8.524583, 3.26695, 4.049882], [3.14739, 6.553263, 14.227851], [8.164622, -0.873578, 14.224996], [7.591594, 3.156242, 14.228093], [9.888667, 1.427641, 14.50585], [3.718675, 2.526975, 14.229558], [7.947859, 1.151166, 12.350724], [1.689441, 2.299698, 12.347752], [9.624404, 3.382777, 12.349245], [3.365858, 4.531048, 12.35108], [5.656912, 2.839836, 12.274639], [9.89512, 1.429009, 10.371108], [3.663006, 2.535506, 10.390251], [3.119752, 6.528988, 10.342828], [8.196361, -0.851481, 10.341376], [7.654757, 3.143996, 10.389828], [3.416118, 4.52663, 8.434709], [8.479121, -2.815432, 8.224951], [7.905855, 1.150991, 8.442741], [1.704393, 2.302405, 8.392985], [9.618379, 3.37431, 8.386119], [8.120187, -0.669918, 6.459156], [7.575879, 3.015898, 6.49053], [9.899753, 1.423566, 6.4047], [3.749182, 2.651952, 6.488387], [3.216202, 6.336869, 6.436708], [2.886859, 0.028277, 16.614755], [8.41081, 5.649001, 16.612956], [5.640813, -0.038877, 16.618449], [5.649265, 2.839664, 16.33417], [5.653935, 5.717909, 16.618412], [4.264763, 1.463837, 18.500954], [7.052865, -1.433984, 18.490057], [4.239891, 7.112351, 18.490775], [7.028367, 4.21515, 18.499795], [4.235686, -1.396492, 18.594874], [5.644435, 2.840333, 0.021422], [5.637915, 5.609153, -0.097428], [2.841357, 0.063178, -0.130684], [8.447959, 5.612683, -0.131236], [5.649445, 0.071719, -0.096363], [6.94003, 4.314313, 2.052634], [4.232013, -1.394586, 1.744219], [4.340641, 1.371777, 2.057786], [6.989691, -1.349234, 1.766581], [4.294323, 7.027868, 1.770978], [7.946238, 5.92721, 4.030105], [6.047478, -0.045161, 4.046365], [-0.013434, 0.019361, 4.133147], [5.209967, 5.72368, 4.059867], [3.310879, -0.249284, 4.01724], [5.970774, 0.902884, 14.229755], [5.342109, 4.77707, 14.227112], [1.939953, 0.333184, 14.226919], [4.241422, -1.395821, 14.505523], [9.369589, 5.3501, 14.22721], [5.114842, 6.808951, 12.348457], [7.34717, 5.13292, 12.350029], [3.966127, 0.549871, 12.352024], [6.198194, -1.126754, 12.348521], [0.009842, 0.016455, 12.265176], [4.245353, -1.392991, 10.371062], [9.348481, 5.377498, 10.342617], [5.961767, 0.843627, 10.390067], [5.353392, 4.835245, 10.390724], [1.967153, 0.301172, 10.341154], [6.192465, -1.119361, 8.389744], [5.66009, 2.837667, 8.479974], [5.123048, 6.795397, 8.388055], [7.344582, 5.085377, 8.443024], [3.96981, 0.595859, 8.434261], [5.48534, 4.749659, 6.487904], [2.145619, 0.387183, 6.443429], [4.24385, -1.384389, 6.40019], [9.147993, 5.291653, 6.448927], [5.851307, 0.922356, 6.489232]]}, "relaxed_by_dft_angstrom": {"symbols": ["Al", "Al", "Al", "Al", "Al", "Al", "Al", "Al", "Al", "Al", "Al", "Al", "Al", "Al", "Al", "Al", "Al", "Al", "Al", "Al", "Al", "Al", "Al", "Al", "Al", "Al", "Al", "Al", "Al", "Al", "Al", "Al", "Al", "Al", "Al", "Al", "Al", "Al", "Al", "Al", "Al", "Al", "Al", "Al", "Al", "Al", "Al", "Al", "Al", "Al", "Al", "Al", "Al", "Al", "Al", "Al", "Al", "Al", "Al", "Al", "Al", "Al", "Al", "Al", "Al", "Al", "Al", "Al", "Al", "Al", "Al", "Al", "Ba", "Al", "Al", "Al", "Al", "Al", "Al", "Al", "Al", "Al", "Al", "Al", "Al", "Al", "Al", "Al", "Al", "Al", "Al", "Al", "Al", "Al", "Al", "Al", "Al", "Al", "Al", "Al"], "cell": [[8.470856, -2.823619, 0.0], [2.823619, 8.470856, 0.0], [0.0, 0.0, 20.58118]], "positions": [[8.52574, 2.837226, 16.625271], [2.769373, 2.8397, 16.62611], [2.82782, 5.611937, 16.62822], [8.472815, -2.806698, 16.346389], [8.463955, 0.067396, 16.626227], [9.910397, 4.257604, 18.512214], [4.261529, 4.224651, 18.505698], [7.028894, 1.454036, 18.505603], [1.37916, 1.421374, 18.512695], [9.879668, 1.4278, 18.603996], [8.469284, -2.808872, -0.088033], [8.435978, 0.031283, -0.093016], [8.43432, 2.862114, -0.074674], [2.850709, 2.818314, -0.073525], [2.851166, 5.645152, -0.090598], [1.436786, 1.468951, 1.827042], [9.873842, 1.426387, 1.807871], [9.848124, 4.210212, 1.824457], [4.189888, 4.157431, 2.014349], [7.090689, 1.520579, 2.00942], [2.767537, 2.536994, 3.982243], [2.632247, 5.239531, 4.011808], [5.646163, 2.836955, 4.282694], [8.643598, 0.449564, 4.024662], [8.515865, 3.147913, 3.976525], [3.150137, 6.553894, 14.23326], [8.164832, -0.876044, 14.229685], [7.596466, 3.155931, 14.22603], [9.889574, 1.427833, 14.514269], [3.715061, 2.523101, 14.229605], [7.94644, 1.148894, 12.346874], [1.688483, 2.297045, 12.348167], [9.626104, 3.381045, 12.348664], [3.366814, 4.528578, 12.349694], [5.656634, 2.837935, 12.272675], [9.893606, 1.427374, 10.364772], [3.668109, 2.534216, 10.378715], [3.122926, 6.515046, 10.338761], [8.192135, -0.83958, 10.338719], [7.647586, 3.143972, 10.378157], [3.407364, 4.50772, 8.406492], [8.480424, -2.81219, 8.280632], [7.91017, 1.169926, 8.410562], [1.704289, 2.313431, 8.376099], [9.615396, 3.363868, 8.371903], [8.142127, -0.684876, 6.495521], [7.583268, 3.058162, 6.454012], [9.89743, 1.425081, 6.301971], [3.736808, 2.616175, 6.45004], [3.187365, 6.358498, 6.480804], [2.874699, 0.021486, 16.630356], [8.419413, 5.658028, 16.623782], [5.64484, -0.036453, 16.628657], [5.649484, 2.841059, 16.3241], [5.645301, 5.719305, 16.623759], [4.261348, 1.457954, 18.508206], [7.063162, -1.428526, 18.512247], [4.227099, 7.104651, 18.513659], [7.028986, 4.221923, 18.497295], [4.233452, -1.398112, 18.602868], [5.644253, 2.842382, -0.012089], [5.62308, 5.631537, -0.073649], [2.838832, 0.046945, -0.091549], [8.448412, 5.630221, -0.092692], [5.665611, 0.047365, -0.074766], [6.954346, 4.28996, 2.025565], [4.233288, -1.397293, 1.808762], [4.322129, 1.392693, 2.009646], [7.012686, -1.369159, 1.82385], [4.273775, 7.046809, 1.826906], [8.032817, 5.847261, 4.026849], [5.939618, -0.030873, 3.970793], [-0.007598, 0.019102, 4.22974], [5.331486, 5.712021, 3.981042], [3.239756, -0.167289, 4.01256], [5.973944, 0.897859, 14.230163], [5.341445, 4.7791, 14.226227], [1.941135, 0.331953, 14.231904], [4.24251, -1.394738, 14.517555], [9.371132, 5.346909, 14.23107], [5.115133, 6.808152, 12.348836], [7.346831, 5.129905, 12.347123], [3.967041, 0.549388, 12.349814], [6.198222, -1.129459, 12.348644], [0.009979, 0.014562, 12.261028], [4.244928, -1.394638, 10.363995], [9.334742, 5.373555, 10.338281], [5.961242, 0.849172, 10.377787], [5.351899, 4.828539, 10.379327], [1.980178, 0.303928, 10.337909], [6.182952, -1.114844, 8.374675], [5.657335, 2.838379, 8.452067], [5.13106, 6.794693, 8.373206], [7.324774, 5.091422, 8.411731], [3.987498, 0.588826, 8.405001], [5.442638, 4.761129, 6.45189], [2.128383, 0.364827, 6.484948], [4.242319, -1.387017, 6.303459], [9.172744, 5.319284, 6.493237], [5.884812, 0.914085, 6.449337]]}}, {"cell": "Σ5(100) twist boundary with one Ba", "site": "in place of one Al, 0.9 Å from site 3, with like sites only 2.79 Å apart, 18 neighbours at 3.13–3.92 Å and the next at 4.10", "energy_from_the_grain_eV": -1.594, "k_mesh": [6, 6, 3], "energy_eV": -59458.6364988467, "stress_GPa": [[-2.0311, 0.1002, 0.4179], [0.1002, -2.1882, -0.3959], [0.4179, -0.3959, -2.4649]], "total_site_moment_bohr_magnetons": 0.0, "start_made_by": "relaxation in the learned potential PET-OMat", "start_angstrom": {"symbols": ["Al", "Al", "Al", "Al", "Al", "Al", "Al", "Al", "Al", "Al", "Al", "Al", "Al", "Al", "Al", "Al", "Al", "Al", "Al", "Al", "Al", "Al", "Al", "Al", "Al", "Al", "Al", "Al", "Al", "Al", "Al", "Al", "Al", "Al", "Al", "Al", "Al", "Al", "Al", "Al", "Al", "Al", "Ba", "Al", "Al", "Al", "Al", "Al", "Al", "Al", "Al", "Al", "Al", "Al", "Al", "Al", "Al", "Al", "Al", "Al", "Al", "Al", "Al", "Al", "Al", "Al", "Al", "Al", "Al", "Al", "Al", "Al", "Al", "Al", "Al", "Al", "Al", "Al", "Al", "Al", "Al", "Al", "Al", "Al", "Al", "Al", "Al", "Al", "Al", "Al", "Al", "Al", "Al", "Al", "Al", "Al", "Al", "Al", "Al", "Al"], "cell": [[8.470856, -2.823619, 0.0], [2.823619, 8.470856, 0.0], [0.0, 0.0, 20.58118]], "positions": [[8.652122, 2.717459, 16.707223], [2.910956, 2.70151, 16.700616], [3.017257, 5.488258, 16.616784], [8.544724, -2.878133, 16.454883], [8.667468, -0.046218, 16.739503], [10.078288, 4.128706, 18.565525], [4.409731, 4.099559, 18.581677], [7.199616, 1.313762, 18.574004], [1.557328, 1.273297, 18.597354], [10.083875, 1.324483, 18.643757], [8.659524, -2.954696, -0.024576], [8.687703, -0.118058, -0.039806], [8.668561, 2.691114, -0.023758], [3.009301, 2.70547, -0.020127], [3.012203, 5.528621, -0.005753], [1.630249, 1.342834, 1.988324], [10.090508, 1.298453, 2.036641], [10.063241, 4.094, 1.939846], [4.407135, 4.105909, 1.947067], [7.33584, 1.228831, 1.9281], [3.037791, 2.706526, 4.02942], [3.134138, 5.646372, 3.857133], [5.848112, 2.561045, 3.659711], [8.738329, -0.054522, 4.142912], [8.618909, 2.71196, 4.007276], [3.055217, 6.67286, 14.2942], [8.051831, -0.743119, 14.345876], [7.566779, 3.298753, 14.390089], [9.860172, 1.461706, 14.560827], [3.696135, 2.658285, 14.254931], [7.85178, 1.301704, 12.457667], [1.582646, 2.418826, 12.461577], [9.533509, 3.493124, 12.41883], [3.28001, 4.678168, 12.411102], [5.650435, 2.974374, 12.339115], [9.738804, 1.557291, 10.422096], [3.58302, 2.665987, 10.625257], [3.0629, 6.727089, 10.473876], [8.064381, -0.645446, 10.449706], [7.550431, 3.211962, 10.357288], [3.212983, 4.810715, 8.590725], [8.416247, -2.39034, 8.426883], [7.732487, 1.086471, 7.444344], [1.841953, 2.319137, 8.656319], [9.62961, 3.752061, 8.527712], [7.100558, -1.674362, 5.83075], [6.138862, 3.506154, 6.058565], [10.33541, 2.139887, 6.043909], [3.469458, 3.045639, 6.674032], [2.895349, 7.417696, 6.293097], [3.007499, -0.114135, 16.70276], [8.557263, 5.525778, 16.707165], [5.841213, -0.162451, 16.617524], [5.718616, 2.757443, 16.44939], [5.838924, 5.588103, 16.731154], [4.426926, 1.302272, 18.560685], [7.236299, -1.538154, 18.580046], [4.372868, 6.955008, 18.566146], [7.199381, 4.090531, 18.605838], [4.42342, -1.507398, 18.644104], [5.816709, 2.672479, -0.006075], [5.825295, 5.516972, -0.037664], [2.989915, -0.11827, -0.048245], [8.658367, 5.523339, -0.035218], [5.833191, -0.116773, -0.023157], [7.259626, 4.095053, 1.892362], [4.409852, -1.53638, 1.945163], [4.347211, 1.217303, 1.939586], [7.297434, -1.525019, 1.881321], [4.480236, 6.952301, 1.917162], [8.640669, 5.533879, 3.804946], [5.941769, -0.216996, 3.830478], [0.214581, -0.051865, 3.786027], [5.90864, 5.418957, 3.934907], [2.963446, -0.242046, 4.028076], [5.879354, 1.0154, 14.289776], [5.254588, 4.886994, 14.323726], [1.916854, 0.476052, 14.393398], [4.216101, -1.379373, 14.557804], [9.332542, 5.487453, 14.259136], [5.050646, 6.928166, 12.472163], [7.263092, 5.221044, 12.410944], [3.901596, 0.633276, 12.426672], [6.104603, -0.987448, 12.395595], [-0.028521, 0.185975, 12.365927], [4.115765, -1.338206, 10.387672], [9.234428, 5.507071, 10.507125], [5.818522, 0.931219, 10.343958], [5.255589, 5.006756, 10.449092], [1.956363, 0.38661, 10.467908], [5.912423, -1.386159, 8.358959], [5.325498, 2.99375, 8.624928], [4.941035, 7.08831, 8.339226], [7.050631, 4.995886, 8.300197], [3.981669, 0.603237, 8.261113], [4.604699, 5.500355, 6.249605], [1.531283, 1.206595, 6.078789], [4.210461, -1.639112, 6.187059], [8.652671, 4.380626, 6.165012], [4.67516, 1.034893, 5.681997]]}, "relaxed_by_dft_angstrom": {"symbols": ["Al", "Al", "Al", "Al", "Al", "Al", "Al", "Al", "Al", "Al", "Al", "Al", "Al", "Al", "Al", "Al", "Al", "Al", "Al", "Al", "Al", "Al", "Al", "Al", "Al", "Al", "Al", "Al", "Al", "Al", "Al", "Al", "Al", "Al", "Al", "Al", "Al", "Al", "Al", "Al", "Al", "Al", "Ba", "Al", "Al", "Al", "Al", "Al", "Al", "Al", "Al", "Al", "Al", "Al", "Al", "Al", "Al", "Al", "Al", "Al", "Al", "Al", "Al", "Al", "Al", "Al", "Al", "Al", "Al", "Al", "Al", "Al", "Al", "Al", "Al", "Al", "Al", "Al", "Al", "Al", "Al", "Al", "Al", "Al", "Al", "Al", "Al", "Al", "Al", "Al", "Al", "Al", "Al", "Al", "Al", "Al", "Al", "Al", "Al", "Al"], "cell": [[8.470856, -2.823619, 0.0], [2.823619, 8.470856, 0.0], [0.0, 0.0, 20.58118]], "positions": [[8.6517, 2.734054, 16.697549], [2.922318, 2.710852, 16.70409], [3.019751, 5.491143, 16.619801], [8.563645, -2.885011, 16.437949], [8.663752, -0.041898, 16.735157], [10.081833, 4.132125, 18.564673], [4.416346, 4.102985, 18.583356], [7.207556, 1.319691, 18.577313], [1.55991, 1.27835, 18.593014], [10.073694, 1.322891, 18.644267], [8.661586, -2.949911, -0.014255], [8.672403, -0.117637, -0.023126], [8.666013, 2.69884, -0.017358], [3.006891, 2.69397, -0.0121], [3.020776, 5.524956, -0.006823], [1.618924, 1.316334, 1.988739], [10.082534, 1.28999, 2.014519], [10.077579, 4.094509, 1.948164], [4.411397, 4.084176, 1.95543], [7.305051, 1.242812, 1.952497], [3.024883, 2.684181, 4.013616], [3.127922, 5.618668, 3.853601], [5.839779, 2.561713, 3.754153], [8.722141, -0.089396, 4.10422], [8.635949, 2.706433, 4.008064], [3.047364, 6.669169, 14.28827], [8.048414, -0.75201, 14.338392], [7.550064, 3.286465, 14.368855], [9.848209, 1.480057, 14.567196], [3.670351, 2.652545, 14.246751], [7.840733, 1.288976, 12.446719], [1.576241, 2.422273, 12.439876], [9.522469, 3.490627, 12.409744], [3.269732, 4.672317, 12.403337], [5.621775, 2.965324, 12.329159], [9.74319, 1.560542, 10.410044], [3.572148, 2.668765, 10.570395], [3.059989, 6.716065, 10.467948], [8.057655, -0.638901, 10.425739], [7.546828, 3.214502, 10.36099], [3.223971, 4.803692, 8.573466], [8.400605, -2.423882, 8.453827], [7.732368, 1.107652, 7.39227], [1.801666, 2.343795, 8.617184], [9.632671, 3.710857, 8.532901], [7.132068, -1.690683, 5.860002], [6.190579, 3.56866, 6.072958], [10.34398, 2.147867, 6.024221], [3.48103, 3.053906, 6.66645], [2.915569, 7.394372, 6.329981], [3.003202, -0.098632, 16.698005], [8.56078, 5.537586, 16.712192], [5.846316, -0.156364, 16.631123], [5.743827, 2.757249, 16.433582], [5.832954, 5.591687, 16.731475], [4.431418, 1.307075, 18.56058], [7.246008, -1.537294, 18.58359], [4.376443, 6.964832, 18.568444], [7.203939, 4.093447, 18.599329], [4.417256, -1.506063, 18.651578], [5.820606, 2.67632, -0.008117], [5.82125, 5.517362, -0.027253], [2.998919, -0.109891, -0.033567], [8.661075, 5.515399, -0.027665], [5.844698, -0.119906, -0.016991], [7.248179, 4.083741, 1.913419], [4.42237, -1.544879, 1.932783], [4.378418, 1.225359, 1.955234], [7.293636, -1.5413, 1.919067], [4.470685, 6.949511, 1.929489], [8.648886, 5.513883, 3.813443], [5.937045, -0.227057, 3.863937], [0.224356, -0.073471, 3.855238], [5.893524, 5.423455, 3.914837], [2.995069, -0.237042, 3.992155], [5.867813, 1.004371, 14.290553], [5.235347, 4.881957, 14.322945], [1.909206, 0.470342, 14.371899], [4.205641, -1.36526, 14.579014], [9.312612, 5.4764, 14.257361], [5.044507, 6.934111, 12.468594], [7.249745, 5.22322, 12.413384], [3.894766, 0.644876, 12.415171], [6.090947, -0.987851, 12.393598], [-0.05395, 0.182955, 12.352469], [4.110042, -1.304182, 10.38937], [9.211385, 5.505756, 10.47776], [5.834412, 0.942966, 10.337639], [5.256346, 5.008496, 10.446474], [1.933659, 0.416208, 10.460416], [5.911261, -1.33128, 8.354848], [5.347997, 3.017825, 8.608664], [4.95765, 7.076135, 8.353735], [7.08116, 5.048466, 8.320302], [3.944589, 0.633358, 8.284834], [4.608501, 5.510045, 6.253036], [1.597947, 1.161493, 6.094642], [4.262605, -1.674229, 6.105464], [8.68393, 4.384074, 6.193274], [4.6473, 1.017437, 5.720238]]}}], "run_times": ["r²SCAN equation of state in the DFT code (1 atoms): 5 s on 16 vCPUs (AMD EPYC).", "vibrations with the learned potential PET-OMat (108 atoms): 67 s on 16 vCPUs (Intel Xeon).", "search for sites, and vibrations, with the learned potential PET-OMat, 4 runs (88 to 108 atoms): 144 to 392 s each on 16 vCPUs (AMD EPYC).", "r²SCAN relaxation, 12 runs (88 to 108 atoms): 35 to 830 s each on 16 vCPUs (AMD EPYC, Intel Xeon).", "search for the boundary's structure with the learned potential PET-OMat, 3 runs (88 to 100 atoms): 37 to 52 s each on 16 vCPUs (Intel Xeon)."]}